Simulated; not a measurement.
{"material": "La in W at 850 K", "family": "solutes at the grain boundaries of liners, plugs and other chip metals", "design": {"metal": "W", "solute": "La", "kelvin": 850}, "subject": "A solute's segregation to high-angle grain boundaries of a metal", "method": "The DFT code: r²SCAN with PAW at 420 eV and Gaussian smearing of 0.2 eV, extrapolated to none, with spin where the host is Co, and a starting spin on solutes that may keep one. One solute lies in a crystal of 96 to 128 atoms, or at one of three high-angle boundaries in a periodic bicrystal of 80 to 112. The learned potential PET-OMat (or PET-MAD, for Ti, and for O and F in Co, Mo and W) picks up to four sites at each, and DFT relaxes them. The boundaries' widths, the harmonic vibrations and the thermal expansion come from such a potential. White and Coghlan's isotherm combines the sites. Each energy is corrected, from DFT's stress, for the strain that the cell would release if the grain could swell or the boundary widen. The boundary's stiffness is the potential's.", "check_against_measurements": {"summary": "No usable free energy of one solute was found measured in any of these metals, so the checks are on others. On fourteen pairs in Cu, Ni, Al, Pt and Nb, the change between two solutes was 0.28 eV off, against 0.46 for predicting no change, and on ten in Fe it was 0.55 against 0.35, mostly since P and S were 1.1 and 0.7 eV too strong, with nearly every large change in the right direction. The measured values were about 0.6 of ours, so the error grows with the strength. Four pairs in hcp metals were checked, which is too few for a verdict. Ca and Y in Mg (−0.37 and −0.25 eV) were near the −0.32 and −0.27 that we derived from single boundaries' profiles (Mouhib 2024, whose own value from the peak is about −0.16, and Robson 2016). Co and Cr in Zr were too strong by 1.2 and 0.5 eV, against tracer diffusion's −0.07 and 0 (Corvalán Moya 2007), and the cause is unchecked. In an as-grown Ru film, which needn't be at equilibrium, one impurity that segregates in our calculation wasn't enriched at the boundaries (Wang and co-workers). Nothing checks the deepest site or the added volume, and the clean boundaries' energies, which the reports print, failed a check against hot metals, by threefold in W and Mo.", "properties": {"free energy of segregation to the boundaries": {"bar": "unchecked", "least_change_taken_as_resolved": "0.7 eV"}}, "failed": {"a clean boundary's energy": "an error in a change of 0.60 in the logarithm, against a bar of 0.30 and 0.50 for predicting no change"}}, "limits": "Three ordered boundaries stand for a polycrystal's. The sites fill independently, so solutes neither attract nor repel one another, beyond their own images 5 to 10 Å away. Whether the solute would dissolve or precipitate isn't tested. A site is set aside if the boundary rebuilds around it and stays so without the solute. In the small cell one grain can slide about 1 Å towards a solute. Such sites are kept, and their number is rough. A solute with no preference comes out near −0.05 eV, since the sites that are counted can make several monolayers. The boundaries in Ti, hcp Co and Au include twins or other boundaries of low energy, since some that are more general rebuild in the potential. r²SCAN in the DFT code gives hcp Co a fault of −75 mJ/m², against a measured 27 (Korner 1983), and magnetises Pd, which is held nonmagnetic here. The causes are unchecked. A solute with spin starts from one state in each cell, and no lower one is sought. In test cells of non-magnetic metals, of which only Cu's had a grain boundary, other starts lowered none by more than 0.13 eV, except Co in Au (0.7 eV). At the twist boundaries of Ti and hcp Co, the k-mesh lacks some of the cell's symmetry along its long axis, which the DFT code may warn of. The effect wasn't measured.", "values": [{"property": "volume that one dissolved atom adds", "value": 7.48, "unit": "Å³"}, {"property": "free energy of segregation to the boundaries", "value": -2.809, "unit": "eV"}, {"property": "segregation energy at the deepest site that was calculated", "value": -3.476, "unit": "eV"}], "free_energy_of_segregation_eV_by_kelvin": {"400": -2.801, "500": -2.81, "600": -2.817, "700": -2.817, "800": -2.812, "900": -2.805}, "report": "W is bcc here, with a = 3.169 Å and a bulk modulus of 320 GPa.\nIn the grain, La (in place of one W, 14 neighbours at 2.79–3.24 Å and the next at 4.49) changes the volume by +7.48 Å³, or +47% of one W atom's. The learned potential PET-OMat relaxed that cell, and r²SCAN relaxed it further.\nThe energy to move one La from the grain to each site, without vibrations, so that a negative one attracts it. The learned potential PET-OMat picked and first relaxed these sites, and r²SCAN in the DFT code relaxed them further wherever its forces asked for that. A site's number names a place in that clean boundary, and is the same for every solute in this metal. Its count can take in other sites that are nearly alike.\n  Σ3(111) tilt, clean 2.58 J/m² at 0 K:\n    -2.76 eV, counted as 11.5 sites/nm² (in place of one W, 0.7 Å from site 2, 17 neighbours at 2.73–3.63 Å and the next at 4.54)\n    -2.59 eV, counted as 5.7 sites/nm² (in place of one W, 0.0 Å from site 3, 14 neighbours at 2.98–3.34 Å and the next at 4.48)\n  Σ5(310) tilt, clean 2.38 J/m² at 0 K:\n    -2.30 eV, counted as 6.3 sites/nm² (in place of one W, 0.2 Å from site 2, 14 neighbours at 2.74–3.47 Å and the next at 4.07)\n    -1.97 eV, counted as 12.6 sites/nm² (in place of one W, 0.4 Å from site 1, with like sites only 2.57 Å apart, 13 neighbours at 2.49–3.43 Å and the next at 3.70)\n  Σ5(210) tilt, clean 2.93 J/m² at 0 K:\n    -3.48 eV, counted as 4.5 sites/nm² (in place of one W, 0.2 Å from site 1, 1 neighbour at 2.55 Å and the next at 2.94)\n    -3.20 eV, counted as 4.5 sites/nm² (in place of one W, 0.3 Å from site 4, 1 neighbour at 2.53 Å and the next at 2.97)\n    Sites set aside, since the metal stayed rebuilt in the potential once the solute was gone: 4.\nTo the three boundaries together, at 850 K and a quarter of a monolayer, the free energy of segregation is -2.81 eV. It would be -2.81 without the vibrations and thermal expansion, which are the learned potential's, on the structures that it relaxed.", "cells": [{"cell": "clean grain", "k_mesh": [6, 6, 6], "energy_eV": -1330853.9643856292, "stress_GPa": [[0.0317, 0.0, -0.0], [0.0, 0.0317, 0.0], [-0.0, 0.0, 0.0317]], "total_site_moment_bohr_magnetons": 0.0, "start_made_by": "the ideal lattice", "start_angstrom": {"symbols": ["W", "W", "W", "W", "W", "W", "W", "W", "W", "W", "W", "W", "W", "W", "W", "W", "W", "W", "W", "W", "W", "W", "W", "W", "W", "W", "W", "W", "W", "W", "W", "W", "W", "W", "W", "W", "W", "W", "W", "W", "W", "W", "W", "W", "W", "W", "W", "W", "W", "W", "W", "W", "W", "W", "W", "W", "W", "W", "W", "W", "W", "W", "W", "W", "W", "W", "W", "W", "W", "W", "W", "W", "W", "W", "W", "W", "W", "W", "W", "W", "W", "W", "W", "W", "W", "W", "W", "W", "W", "W", "W", "W", "W", "W", "W", "W", "W", "W", "W", "W", "W", "W", "W", "W", "W", "W", "W", "W", "W", "W", "W", "W", "W", "W", "W", "W", "W", "W", "W", "W", "W", "W", "W", "W", "W", "W", "W", "W"], "cell": [[12.6752, 0.0, 0.0], [0.0, 12.6752, 0.0], [0.0, 0.0, 12.6752]], "positions": [[0.0, 0.0, 0.0], [1.5844, 1.5844, 1.5844], [0.0, 0.0, 3.1688], [1.5844, 1.5844, 4.7532], [0.0, 0.0, 6.3376], [1.5844, 1.5844, 7.922], [0.0, 0.0, 9.5064], [1.5844, 1.5844, 11.0908], [0.0, 3.1688, 0.0], [1.5844, 4.7532, 1.5844], [0.0, 3.1688, 3.1688], [1.5844, 4.7532, 4.7532], [0.0, 3.1688, 6.3376], [1.5844, 4.7532, 7.922], [0.0, 3.1688, 9.5064], [1.5844, 4.7532, 11.0908], [0.0, 6.3376, 0.0], [1.5844, 7.922, 1.5844], [0.0, 6.3376, 3.1688], [1.5844, 7.922, 4.7532], [0.0, 6.3376, 6.3376], [1.5844, 7.922, 7.922], [0.0, 6.3376, 9.5064], [1.5844, 7.922, 11.0908], [0.0, 9.5064, 0.0], [1.5844, 11.0908, 1.5844], [0.0, 9.5064, 3.1688], [1.5844, 11.0908, 4.7532], [0.0, 9.5064, 6.3376], [1.5844, 11.0908, 7.922], [0.0, 9.5064, 9.5064], [1.5844, 11.0908, 11.0908], [3.1688, 0.0, 0.0], [4.7532, 1.5844, 1.5844], [3.1688, 0.0, 3.1688], [4.7532, 1.5844, 4.7532], [3.1688, 0.0, 6.3376], [4.7532, 1.5844, 7.922], [3.1688, 0.0, 9.5064], [4.7532, 1.5844, 11.0908], [3.1688, 3.1688, 0.0], [4.7532, 4.7532, 1.5844], [3.1688, 3.1688, 3.1688], [4.7532, 4.7532, 4.7532], [3.1688, 3.1688, 6.3376], [4.7532, 4.7532, 7.922], [3.1688, 3.1688, 9.5064], [4.7532, 4.7532, 11.0908], [3.1688, 6.3376, 0.0], [4.7532, 7.922, 1.5844], [3.1688, 6.3376, 3.1688], [4.7532, 7.922, 4.7532], [3.1688, 6.3376, 6.3376], [4.7532, 7.922, 7.922], [3.1688, 6.3376, 9.5064], [4.7532, 7.922, 11.0908], [3.1688, 9.5064, 0.0], [4.7532, 11.0908, 1.5844], [3.1688, 9.5064, 3.1688], [4.7532, 11.0908, 4.7532], [3.1688, 9.5064, 6.3376], [4.7532, 11.0908, 7.922], [3.1688, 9.5064, 9.5064], [4.7532, 11.0908, 11.0908], [6.3376, 0.0, 0.0], [7.922, 1.5844, 1.5844], [6.3376, 0.0, 3.1688], [7.922, 1.5844, 4.7532], [6.3376, 0.0, 6.3376], [7.922, 1.5844, 7.922], [6.3376, 0.0, 9.5064], [7.922, 1.5844, 11.0908], [6.3376, 3.1688, 0.0], [7.922, 4.7532, 1.5844], [6.3376, 3.1688, 3.1688], [7.922, 4.7532, 4.7532], [6.3376, 3.1688, 6.3376], [7.922, 4.7532, 7.922], [6.3376, 3.1688, 9.5064], [7.922, 4.7532, 11.0908], [6.3376, 6.3376, 0.0], [7.922, 7.922, 1.5844], [6.3376, 6.3376, 3.1688], [7.922, 7.922, 4.7532], [6.3376, 6.3376, 6.3376], [7.922, 7.922, 7.922], [6.3376, 6.3376, 9.5064], [7.922, 7.922, 11.0908], [6.3376, 9.5064, 0.0], [7.922, 11.0908, 1.5844], [6.3376, 9.5064, 3.1688], [7.922, 11.0908, 4.7532], [6.3376, 9.5064, 6.3376], [7.922, 11.0908, 7.922], [6.3376, 9.5064, 9.5064], [7.922, 11.0908, 11.0908], [9.5064, 0.0, 0.0], [11.0908, 1.5844, 1.5844], [9.5064, 0.0, 3.1688], [11.0908, 1.5844, 4.7532], [9.5064, 0.0, 6.3376], [11.0908, 1.5844, 7.922], [9.5064, 0.0, 9.5064], [11.0908, 1.5844, 11.0908], [9.5064, 3.1688, 0.0], [11.0908, 4.7532, 1.5844], [9.5064, 3.1688, 3.1688], [11.0908, 4.7532, 4.7532], [9.5064, 3.1688, 6.3376], [11.0908, 4.7532, 7.922], [9.5064, 3.1688, 9.5064], [11.0908, 4.7532, 11.0908], [9.5064, 6.3376, 0.0], [11.0908, 7.922, 1.5844], [9.5064, 6.3376, 3.1688], [11.0908, 7.922, 4.7532], [9.5064, 6.3376, 6.3376], [11.0908, 7.922, 7.922], [9.5064, 6.3376, 9.5064], [11.0908, 7.922, 11.0908], [9.5064, 9.5064, 0.0], [11.0908, 11.0908, 1.5844], [9.5064, 9.5064, 3.1688], [11.0908, 11.0908, 4.7532], [9.5064, 9.5064, 6.3376], [11.0908, 11.0908, 7.922], [9.5064, 9.5064, 9.5064], [11.0908, 11.0908, 11.0908]]}, "relaxed_by_dft_angstrom": {"symbols": ["W", "W", "W", "W", "W", "W", "W", "W", "W", "W", "W", "W", "W", "W", "W", "W", "W", "W", "W", "W", "W", "W", "W", "W", "W", "W", "W", "W", "W", "W", "W", "W", "W", "W", "W", "W", "W", "W", "W", "W", "W", "W", "W", "W", "W", "W", "W", "W", "W", "W", "W", "W", "W", "W", "W", "W", "W", "W", "W", "W", "W", "W", "W", "W", "W", "W", "W", "W", "W", "W", "W", "W", "W", "W", "W", "W", "W", "W", "W", "W", "W", "W", "W", "W", "W", "W", "W", "W", "W", "W", "W", "W", "W", "W", "W", "W", "W", "W", "W", "W", "W", "W", "W", "W", "W", "W", "W", "W", "W", "W", "W", "W", "W", "W", "W", "W", "W", "W", "W", "W", "W", "W", "W", "W", "W", "W", "W", "W"], "cell": [[12.6752, 0.0, 0.0], [0.0, 12.6752, 0.0], [0.0, 0.0, 12.6752]], "positions": [[-0.0, -0.0, -0.0], [1.5844, 1.5844, 1.5844], [-0.0, -0.0, 3.1688], [1.5844, 1.5844, 4.7532], [-0.0, -0.0, 6.3376], [1.5844, 1.5844, 7.922], [-0.0, -0.0, 9.5064], [1.5844, 1.5844, 11.0908], [-0.0, 3.1688, -0.0], [1.5844, 4.7532, 1.5844], [-0.0, 3.1688, 3.1688], [1.5844, 4.7532, 4.7532], [-0.0, 3.1688, 6.3376], [1.5844, 4.7532, 7.922], [-0.0, 3.1688, 9.5064], [1.5844, 4.7532, 11.0908], [-0.0, 6.3376, -0.0], [1.5844, 7.922, 1.5844], [-0.0, 6.3376, 3.1688], [1.5844, 7.922, 4.7532], [-0.0, 6.3376, 6.3376], [1.5844, 7.922, 7.922], [-0.0, 6.3376, 9.5064], [1.5844, 7.922, 11.0908], [-0.0, 9.5064, -0.0], [1.5844, 11.0908, 1.5844], [-0.0, 9.5064, 3.1688], [1.5844, 11.0908, 4.7532], [-0.0, 9.5064, 6.3376], [1.5844, 11.0908, 7.922], [-0.0, 9.5064, 9.5064], [1.5844, 11.0908, 11.0908], [3.1688, -0.0, -0.0], [4.7532, 1.5844, 1.5844], [3.1688, -0.0, 3.1688], [4.7532, 1.5844, 4.7532], [3.1688, -0.0, 6.3376], [4.7532, 1.5844, 7.922], [3.1688, -0.0, 9.5064], [4.7532, 1.5844, 11.0908], [3.1688, 3.1688, -0.0], [4.7532, 4.7532, 1.5844], [3.1688, 3.1688, 3.1688], [4.7532, 4.7532, 4.7532], [3.1688, 3.1688, 6.3376], [4.7532, 4.7532, 7.922], [3.1688, 3.1688, 9.5064], [4.7532, 4.7532, 11.0908], [3.1688, 6.3376, -0.0], [4.7532, 7.922, 1.5844], [3.1688, 6.3376, 3.1688], [4.7532, 7.922, 4.7532], [3.1688, 6.3376, 6.3376], [4.7532, 7.922, 7.922], [3.1688, 6.3376, 9.5064], [4.7532, 7.922, 11.0908], [3.1688, 9.5064, -0.0], [4.7532, 11.0908, 1.5844], [3.1688, 9.5064, 3.1688], [4.7532, 11.0908, 4.7532], [3.1688, 9.5064, 6.3376], [4.7532, 11.0908, 7.922], [3.1688, 9.5064, 9.5064], [4.7532, 11.0908, 11.0908], [6.3376, -0.0, -0.0], [7.922, 1.5844, 1.5844], [6.3376, -0.0, 3.1688], [7.922, 1.5844, 4.7532], [6.3376, -0.0, 6.3376], [7.922, 1.5844, 7.922], [6.3376, -0.0, 9.5064], [7.922, 1.5844, 11.0908], [6.3376, 3.1688, -0.0], [7.922, 4.7532, 1.5844], [6.3376, 3.1688, 3.1688], [7.922, 4.7532, 4.7532], [6.3376, 3.1688, 6.3376], [7.922, 4.7532, 7.922], [6.3376, 3.1688, 9.5064], [7.922, 4.7532, 11.0908], [6.3376, 6.3376, -0.0], [7.922, 7.922, 1.5844], [6.3376, 6.3376, 3.1688], [7.922, 7.922, 4.7532], [6.3376, 6.3376, 6.3376], [7.922, 7.922, 7.922], [6.3376, 6.3376, 9.5064], [7.922, 7.922, 11.0908], [6.3376, 9.5064, -0.0], [7.922, 11.0908, 1.5844], [6.3376, 9.5064, 3.1688], [7.922, 11.0908, 4.7532], [6.3376, 9.5064, 6.3376], [7.922, 11.0908, 7.922], [6.3376, 9.5064, 9.5064], [7.922, 11.0908, 11.0908], [9.5064, -0.0, -0.0], [11.0908, 1.5844, 1.5844], [9.5064, -0.0, 3.1688], [11.0908, 1.5844, 4.7532], [9.5064, -0.0, 6.3376], [11.0908, 1.5844, 7.922], [9.5064, -0.0, 9.5064], [11.0908, 1.5844, 11.0908], [9.5064, 3.1688, -0.0], [11.0908, 4.7532, 1.5844], [9.5064, 3.1688, 3.1688], [11.0908, 4.7532, 4.7532], [9.5064, 3.1688, 6.3376], [11.0908, 4.7532, 7.922], [9.5064, 3.1688, 9.5064], [11.0908, 4.7532, 11.0908], [9.5064, 6.3376, -0.0], [11.0908, 7.922, 1.5844], [9.5064, 6.3376, 3.1688], [11.0908, 7.922, 4.7532], [9.5064, 6.3376, 6.3376], [11.0908, 7.922, 7.922], [9.5064, 6.3376, 9.5064], [11.0908, 7.922, 11.0908], [9.5064, 9.5064, -0.0], [11.0908, 11.0908, 1.5844], [9.5064, 9.5064, 3.1688], [11.0908, 11.0908, 4.7532], [9.5064, 9.5064, 6.3376], [11.0908, 11.0908, 7.922], [9.5064, 9.5064, 9.5064], [11.0908, 11.0908, 11.0908]]}}, {"cell": "grain with one La", "site": "in place of one W, 14 neighbours at 2.79–3.24 Å and the next at 4.49", "energy_from_the_grain_eV": 0.0, "k_mesh": [6, 6, 6], "energy_eV": -1326716.8046018297, "stress_GPa": [[-1.143, 0.0, -0.0], [0.0, -1.143, -0.0], [-0.0, -0.0, -1.143]], "total_site_moment_bohr_magnetons": 0.0, "start_made_by": "relaxation in the learned potential PET-OMat", "start_angstrom": {"symbols": ["La", "W", "W", "W", "W", "W", "W", "W", "W", "W", "W", "W", "W", "W", "W", "W", "W", "W", "W", "W", "W", "W", "W", "W", "W", "W", "W", "W", "W", "W", "W", "W", "W", "W", "W", "W", "W", "W", "W", "W", "W", "W", "W", "W", "W", "W", "W", "W", "W", "W", "W", "W", "W", "W", "W", "W", "W", "W", "W", "W", "W", "W", "W", "W", "W", "W", "W", "W", "W", "W", "W", "W", "W", "W", "W", "W", "W", "W", "W", "W", "W", "W", "W", "W", "W", "W", "W", "W", "W", "W", "W", "W", "W", "W", "W", "W", "W", "W", "W", "W", "W", "W", "W", "W", "W", "W", "W", "W", "W", "W", "W", "W", "W", "W", "W", "W", "W", "W", "W", "W", "W", "W", "W", "W", "W", "W", "W", "W"], "cell": [[12.6752, 0.0, 0.0], [0.0, 12.6752, 0.0], [0.0, 0.0, 12.6752]], "positions": [[0.000457, 0.001355, 0.004553], [1.617141, 1.618039, 1.621236], [0.000457, 0.001355, 3.24219], [1.589706, 1.590604, 4.771638], [0.000457, 0.001355, 6.342153], [1.589706, 1.590604, 7.912667], [0.000457, 0.001355, 9.442116], [1.617141, 1.618039, 11.063069], [0.000457, 3.238993, 0.004553], [1.589706, 4.768441, 1.593801], [0.000457, 3.180892, 3.18409], [1.586411, 4.756139, 4.759336], [0.000457, 3.173993, 6.342153], [1.586411, 4.756139, 7.924969], [0.000457, 3.180892, 9.500216], [1.589706, 4.768441, 11.090504], [0.000457, 6.338955, 0.004553], [1.589706, 7.90947, 1.593801], [0.000457, 6.338955, 3.177191], [1.586411, 7.921772, 4.759336], [0.000457, 6.338955, 6.342153], [1.586411, 7.921772, 7.924969], [0.000457, 6.338955, 9.507115], [1.589706, 7.90947, 11.090504], [0.000457, 9.438918, 0.004553], [1.617141, 11.059872, 1.621236], [0.000457, 9.497019, 3.18409], [1.589706, 11.087307, 4.771638], [0.000457, 9.503917, 6.342153], [1.589706, 11.087307, 7.912667], [0.000457, 9.497019, 9.500216], [1.617141, 11.059872, 11.063069], [3.238094, 0.001355, 0.004553], [4.767543, 1.590604, 1.593801], [3.179994, 0.001355, 3.18409], [4.755241, 1.587309, 4.759336], [3.173095, 0.001355, 6.342153], [4.755241, 1.587309, 7.924969], [3.179994, 0.001355, 9.500216], [4.767543, 1.590604, 11.090504], [3.179994, 3.180892, 0.004553], [4.755241, 4.756139, 1.590506], [3.167246, 3.168145, 3.171342], [4.755678, 4.756576, 4.759773], [3.172858, 3.173756, 6.342153], [4.755678, 4.756576, 7.924532], [3.167246, 3.168145, 9.512964], [4.755241, 4.756139, 11.093799], [3.173095, 6.338955, 0.004553], [4.755241, 7.921772, 1.590506], [3.172858, 6.338955, 3.176953], [4.755678, 7.921335, 4.759773], [3.170769, 6.338955, 6.342153], [4.755678, 7.921335, 7.924532], [3.172858, 6.338955, 9.507352], [4.755241, 7.921772, 11.093799], [3.179994, 9.497019, 0.004553], [4.767543, 11.087307, 1.593801], [3.167246, 9.509766, 3.171342], [4.755241, 11.090602, 4.759336], [3.172858, 9.504155, 6.342153], [4.755241, 11.090602, 7.924969], [3.167246, 9.509766, 9.512964], [4.767543, 11.087307, 11.090504], [6.338057, 0.001355, 0.004553], [7.908572, 1.590604, 1.593801], [6.338057, 0.001355, 3.177191], [7.920874, 1.587309, 4.759336], [6.338057, 0.001355, 6.342153], [7.920874, 1.587309, 7.924969], [6.338057, 0.001355, 9.507115], [7.908572, 1.590604, 11.090504], [6.338057, 3.173993, 0.004553], [7.920874, 4.756139, 1.590506], [6.338057, 3.173756, 3.176953], [7.920436, 4.756576, 4.759773], [6.338057, 3.171668, 6.342153], [7.920436, 4.756576, 7.924532], [6.338057, 3.173756, 9.507352], [7.920874, 4.756139, 11.093799], [6.338057, 6.338955, 0.004553], [7.920874, 7.921772, 1.590506], [6.338057, 6.338955, 3.174865], [7.920436, 7.921335, 4.759773], [6.338057, 6.338955, 6.342153], [7.920436, 7.921335, 7.924532], [6.338057, 6.338955, 9.509441], [7.920874, 7.921772, 11.093799], [6.338057, 9.503917, 0.004553], [7.908572, 11.087307, 1.593801], [6.338057, 9.504155, 3.176953], [7.920874, 11.090602, 4.759336], [6.338057, 9.506243, 6.342153], [7.920874, 11.090602, 7.924969], [6.338057, 9.504155, 9.507352], [7.908572, 11.087307, 11.090504], [9.43802, 0.001355, 0.004553], [11.058974, 1.618039, 1.621236], [9.49612, 0.001355, 3.18409], [11.086409, 1.590604, 4.771638], [9.503019, 0.001355, 6.342153], [11.086409, 1.590604, 7.912667], [9.49612, 0.001355, 9.500216], [11.058974, 1.618039, 11.063069], [9.49612, 3.180892, 0.004553], [11.086409, 4.768441, 1.593801], [9.508868, 3.168145, 3.171342], [11.089704, 4.756139, 4.759336], [9.503257, 3.173756, 6.342153], [11.089704, 4.756139, 7.924969], [9.508868, 3.168145, 9.512964], [11.086409, 4.768441, 11.090504], [9.503019, 6.338955, 0.004553], [11.086409, 7.90947, 1.593801], [9.503257, 6.338955, 3.176953], [11.089704, 7.921772, 4.759336], [9.505345, 6.338955, 6.342153], [11.089704, 7.921772, 7.924969], [9.503257, 6.338955, 9.507352], [11.086409, 7.90947, 11.090504], [9.49612, 9.497019, 0.004553], [11.058974, 11.059872, 1.621236], [9.508868, 9.509766, 3.171342], [11.086409, 11.087307, 4.771638], [9.503257, 9.504155, 6.342153], [11.086409, 11.087307, 7.912667], [9.508868, 9.509766, 9.512964], [11.058974, 11.059872, 11.063069]]}, "relaxed_by_dft_angstrom": {"symbols": ["La", "W", "W", "W", "W", "W", "W", "W", "W", "W", "W", "W", "W", "W", "W", "W", "W", "W", "W", "W", "W", "W", "W", "W", "W", "W", "W", "W", "W", "W", "W", "W", "W", "W", "W", "W", "W", "W", "W", "W", "W", "W", "W", "W", "W", "W", "W", "W", "W", "W", "W", "W", "W", "W", "W", "W", "W", "W", "W", "W", "W", "W", "W", "W", "W", "W", "W", "W", "W", "W", "W", "W", "W", "W", "W", "W", "W", "W", "W", "W", "W", "W", "W", "W", "W", "W", "W", "W", "W", "W", "W", "W", "W", "W", "W", "W", "W", "W", "W", "W", "W", "W", "W", "W", "W", "W", "W", "W", "W", "W", "W", "W", "W", "W", "W", "W", "W", "W", "W", "W", "W", "W", "W", "W", "W", "W", "W", "W"], "cell": [[12.6752, 0.0, 0.0], [0.0, 12.6752, 0.0], [0.0, 0.0, 12.6752]], "positions": [[0.000457, 0.001355, 0.004553], [1.609993, 1.610892, 1.614089], [0.000457, 0.001355, 3.246568], [1.590162, 1.59106, 4.770407], [0.000457, 0.001355, 6.342153], [1.590162, 1.59106, 7.913899], [0.000457, 0.001355, 9.437738], [1.609993, 1.610892, 11.070217], [0.000457, 3.24337, 0.004553], [1.590162, 4.767209, 1.594258], [0.000457, 3.179216, 3.182413], [1.584462, 4.75651, 4.759708], [0.000457, 3.175258, 6.342153], [1.584462, 4.75651, 7.924598], [0.000457, 3.179216, 9.501892], [1.590162, 4.767209, 11.090048], [0.000457, 6.338955, 0.004553], [1.590162, 7.910701, 1.594258], [0.000457, 6.338955, 3.178456], [1.584462, 7.921401, 4.759708], [0.000457, 6.338955, 6.342153], [1.584462, 7.921401, 7.924598], [0.000457, 6.338955, 9.50585], [1.590162, 7.910701, 11.090048], [0.000457, 9.43454, 0.004553], [1.609993, 11.067019, 1.614089], [0.000457, 9.498695, 3.182413], [1.590162, 11.08685, 4.770407], [0.000457, 9.502652, 6.342153], [1.590162, 11.08685, 7.913899], [0.000457, 9.498695, 9.501892], [1.609993, 11.067019, 11.070217], [3.242472, 0.001355, 0.004553], [4.766311, 1.59106, 1.594258], [3.178318, 0.001355, 3.182413], [4.755612, 1.58536, 4.759708], [3.17436, 0.001355, 6.342153], [4.755612, 1.58536, 7.924598], [3.178318, 0.001355, 9.501892], [4.766311, 1.59106, 11.090048], [3.178318, 3.179216, 0.004553], [4.755612, 4.75651, 1.588557], [3.168076, 3.168974, 3.172171], [4.75603, 4.756928, 4.760125], [3.173879, 3.174777, 6.342153], [4.75603, 4.756928, 7.92418], [3.168076, 3.168974, 9.512134], [4.755612, 4.75651, 11.095748], [3.17436, 6.338955, 0.004553], [4.755612, 7.921401, 1.588557], [3.173879, 6.338955, 3.177975], [4.75603, 7.920983, 4.760125], [3.171484, 6.338955, 6.342153], [4.75603, 7.920983, 7.92418], [3.173879, 6.338955, 9.506331], [4.755612, 7.921401, 11.095748], [3.178318, 9.498695, 0.004553], [4.766311, 11.08685, 1.594258], [3.168076, 9.508937, 3.172171], [4.755612, 11.092551, 4.759708], [3.173879, 9.503134, 6.342153], [4.755612, 11.092551, 7.924598], [3.168076, 9.508937, 9.512134], [4.766311, 11.08685, 11.090048], [6.338057, 0.001355, 0.004553], [7.909803, 1.59106, 1.594258], [6.338057, 0.001355, 3.178456], [7.920502, 1.58536, 4.759708], [6.338057, 0.001355, 6.342153], [7.920502, 1.58536, 7.924598], [6.338057, 0.001355, 9.50585], [7.909803, 1.59106, 11.090048], [6.338057, 3.175258, 0.004553], [7.920502, 4.75651, 1.588557], [6.338057, 3.174777, 3.177975], [7.920085, 4.756928, 4.760125], [6.338057, 3.172382, 6.342153], [7.920085, 4.756928, 7.92418], [6.338057, 3.174777, 9.506331], [7.920502, 4.75651, 11.095748], [6.338057, 6.338955, 0.004553], [7.920502, 7.921401, 1.588557], [6.338057, 6.338955, 3.175579], [7.920085, 7.920983, 4.760125], [6.338057, 6.338955, 6.342153], [7.920085, 7.920983, 7.92418], [6.338057, 6.338955, 9.508726], [7.920502, 7.921401, 11.095748], [6.338057, 9.502652, 0.004553], [7.909803, 11.08685, 1.594258], [6.338057, 9.503134, 3.177975], [7.920502, 11.092551, 4.759708], [6.338057, 9.505529, 6.342153], [7.920502, 11.092551, 7.924598], [6.338057, 9.503134, 9.506331], [7.909803, 11.08685, 11.090048], [9.433642, 0.001355, 0.004553], [11.066121, 1.610892, 1.614089], [9.497797, 0.001355, 3.182413], [11.085952, 1.59106, 4.770407], [9.501754, 0.001355, 6.342153], [11.085952, 1.59106, 7.913899], [9.497797, 0.001355, 9.501892], [11.066121, 1.610892, 11.070217], [9.497797, 3.179216, 0.004553], [11.085952, 4.767209, 1.594258], [9.508039, 3.168974, 3.172171], [11.091653, 4.75651, 4.759708], [9.502235, 3.174777, 6.342153], [11.091653, 4.75651, 7.924598], [9.508039, 3.168974, 9.512134], [11.085952, 4.767209, 11.090048], [9.501754, 6.338955, 0.004553], [11.085952, 7.910701, 1.594258], [9.502235, 6.338955, 3.177975], [11.091653, 7.921401, 4.759708], [9.504631, 6.338955, 6.342153], [11.091653, 7.921401, 7.924598], [9.502235, 6.338955, 9.506331], [11.085952, 7.910701, 11.090048], [9.497797, 9.498695, 0.004553], [11.066121, 11.067019, 1.614089], [9.508039, 9.508937, 3.172171], [11.085952, 11.08685, 4.770407], [9.502235, 9.503134, 6.342153], [11.085952, 11.08685, 7.913899], [9.508039, 9.508937, 9.512134], [11.066121, 11.067019, 11.070217]]}}, {"cell": "clean Σ3(111) tilt boundary", "k_mesh": [5, 5, 2], "energy_eV": -998118.0298213629, "stress_GPa": [[3.2011, 0.0045, -0.0], [0.0045, 3.2063, 0.0], [-0.0, 0.0, 0.6049]], "total_site_moment_bohr_magnetons": 0.0, "start_made_by": "relaxation in the learned potential PET-OMat", "start_angstrom": {"symbols": ["W", "W", "W", "W", "W", "W", "W", "W", "W", "W", "W", "W", "W", "W", "W", "W", "W", "W", "W", "W", "W", "W", "W", "W", "W", "W", "W", "W", "W", "W", "W", "W", "W", "W", "W", "W", "W", "W", "W", "W", "W", "W", "W", "W", "W", "W", "W", "W", "W", "W", "W", "W", "W", "W", "W", "W", "W", "W", "W", "W", "W", "W", "W", "W", "W", "W", "W", "W", "W", "W", "W", "W", "W", "W", "W", "W", "W", "W", "W", "W", "W", "W", "W", "W", "W", "W", "W", "W", "W", "W", "W", "W", "W", "W", "W", "W"], "cell": [[8.96272, -0.0, -0.0], [4.48136, 7.761943, -0.0], [-2.24068, 1.293657, 22.683283]], "positions": [[3.373783, 1.951391, 17.48035], [5.614534, 3.245007, 18.725477], [7.855053, 4.538757, 19.48855], [3.374066, 1.951228, 20.377689], [5.614447, 3.245057, 21.345914], [7.854928, 4.538829, 22.229298], [1.132801, 0.657908, 0.478503], [3.373283, 1.95168, 1.361887], [5.613664, 3.245509, 2.330112], [1.132676, 0.65798, 3.219251], [3.373195, 1.95173, 3.982324], [5.613946, 3.245346, 5.227451], [5.614208, 3.245195, 16.236951], [3.373164, 4.539063, 15.473301], [3.37325, 1.951699, 14.583852], [5.613972, 3.245331, 13.614098], [3.37338, 4.538938, 12.741907], [3.373524, 1.95154, 11.819066], [5.614205, 3.245197, 10.888735], [1.132989, 0.657799, 9.965894], [3.373757, 1.951406, 9.093703], [5.614479, 3.245039, 8.123949], [1.133206, 0.657674, 7.2345], [3.373521, 1.951542, 6.47085], [5.614463, 5.832362, 17.48035], [7.855214, 7.125979, 18.725477], [10.095733, 8.419729, 19.48855], [5.614745, 5.832199, 20.377689], [7.855127, 7.126029, 21.345914], [10.095608, 8.419801, 22.229298], [3.373481, 4.538879, 0.478503], [5.613963, 5.832651, 1.361887], [7.854344, 7.126481, 2.330112], [3.373356, 4.538952, 3.219251], [5.613875, 5.832702, 3.982324], [7.854626, 7.126318, 5.227451], [7.854888, 7.126167, 16.236951], [5.613844, 8.420034, 15.473301], [5.61393, 5.83267, 14.583852], [7.854652, 7.126303, 13.614098], [5.61406, 8.419909, 12.741907], [5.614204, 5.832512, 11.819066], [7.854885, 7.126169, 10.888735], [3.373669, 4.538771, 9.965894], [5.614437, 5.832377, 9.093703], [7.855159, 7.12601, 8.123949], [3.373886, 4.538646, 7.2345], [5.614201, 5.832514, 6.47085], [-1.107577, 1.951391, 17.48035], [1.133174, 3.245007, 18.725477], [3.373693, 4.538757, 19.48855], [-1.107294, 1.951228, 20.377689], [1.133087, 3.245057, 21.345914], [3.373568, 4.538829, 22.229298], [5.614161, 0.657908, 0.478503], [7.854642, 1.95168, 1.361887], [10.095024, 3.245509, 2.330112], [5.614036, 0.65798, 3.219251], [7.854555, 1.95173, 3.982324], [10.095306, 3.245346, 5.227451], [1.132848, 3.245195, 16.236951], [7.854524, 4.539063, 15.473301], [7.85461, 1.951699, 14.583852], [1.132612, 3.245331, 13.614098], [7.85474, 4.538938, 12.741907], [7.854884, 1.95154, 11.819066], [1.132845, 3.245197, 10.888735], [5.614349, 0.657799, 9.965894], [7.855117, 1.951406, 9.093703], [1.133119, 3.245039, 8.123949], [5.614566, 0.657674, 7.2345], [7.854881, 1.951542, 6.47085], [1.133103, 5.832362, 17.48035], [3.373854, 7.125979, 18.725477], [5.614373, 8.419729, 19.48855], [1.133386, 5.832199, 20.377689], [3.373767, 7.126029, 21.345914], [5.614248, 8.419801, 22.229298], [7.854841, 4.538879, 0.478503], [10.095322, 5.832651, 1.361887], [12.335704, 7.126481, 2.330112], [7.854716, 4.538952, 3.219251], [10.095235, 5.832702, 3.982324], [12.335986, 7.126318, 5.227451], [3.373528, 7.126167, 16.236951], [10.095204, 8.420034, 15.473301], [10.09529, 5.83267, 14.583852], [3.373292, 7.126303, 13.614098], [10.09542, 8.419909, 12.741907], [10.095564, 5.832512, 11.819066], [3.373525, 7.126169, 10.888735], [7.855029, 4.538771, 9.965894], [10.095797, 5.832377, 9.093703], [3.373799, 7.12601, 8.123949], [7.855245, 4.538646, 7.2345], [10.095561, 5.832514, 6.47085]]}, "relaxed_by_dft_angstrom": {"symbols": ["W", "W", "W", "W", "W", "W", "W", "W", "W", "W", "W", "W", "W", "W", "W", "W", "W", "W", "W", "W", "W", "W", "W", "W", "W", "W", "W", "W", "W", "W", "W", "W", "W", "W", "W", "W", "W", "W", "W", "W", "W", "W", "W", "W", "W", "W", "W", "W", "W", "W", "W", "W", "W", "W", "W", "W", "W", "W", "W", "W", "W", "W", "W", "W", "W", "W", "W", "W", "W", "W", "W", "W", "W", "W", "W", "W", "W", "W", "W", "W", "W", "W", "W", "W", "W", "W", "W", "W", "W", "W", "W", "W", "W", "W", "W", "W"], "cell": [[8.96272, 0.0, 0.0], [4.48136, 7.761943, 0.0], [-2.24068, 1.293657, 22.683283]], "positions": [[3.37345, 1.951583, 17.48807], [5.614173, 3.245215, 18.728719], [7.8549, 4.538845, 19.471028], [3.373553, 1.951524, 20.388191], [5.614162, 3.245222, 21.335154], [7.854886, 4.538853, 22.244527], [1.132843, 0.657884, 0.463274], [3.373567, 1.951516, 1.372647], [5.614177, 3.245213, 2.31961], [1.132829, 0.657892, 3.236773], [3.373556, 1.951522, 3.979082], [5.61428, 3.245154, 5.219731], [5.614155, 3.245226, 16.237531], [3.373458, 4.538893, 15.479676], [3.373469, 1.951572, 14.577424], [5.614112, 3.245251, 13.626086], [3.373487, 4.538876, 12.730171], [3.373558, 1.951521, 11.828872], [5.614171, 3.245217, 10.878929], [1.132883, 0.657861, 9.97763], [3.373617, 1.951486, 9.081715], [5.614261, 3.245165, 8.130377], [1.132911, 0.657844, 7.228125], [3.373575, 1.951511, 6.47027], [5.61413, 5.832555, 17.48807], [7.854853, 7.126187, 18.728719], [10.09558, 8.419817, 19.471028], [5.614233, 5.832495, 20.388191], [7.854842, 7.126193, 21.335154], [10.095566, 8.419825, 22.244527], [3.373523, 4.538855, 0.463274], [5.614247, 5.832487, 1.372647], [7.854857, 7.126185, 2.31961], [3.373509, 4.538863, 3.236773], [5.614236, 5.832494, 3.979082], [7.85496, 7.126125, 5.219731], [7.854835, 7.126198, 16.237531], [5.614138, 8.419864, 15.479676], [5.614149, 5.832544, 14.577424], [7.854792, 7.126222, 13.626086], [5.614167, 8.419848, 12.730171], [5.614238, 5.832492, 11.828872], [7.854851, 7.126188, 10.878929], [3.373563, 4.538832, 9.97763], [5.614297, 5.832458, 9.081715], [7.854941, 7.126136, 8.130377], [3.373591, 4.538816, 7.228125], [5.614255, 5.832483, 6.47027], [-1.10791, 1.951583, 17.48807], [1.132813, 3.245215, 18.728719], [3.37354, 4.538845, 19.471028], [-1.107807, 1.951524, 20.388191], [1.132802, 3.245222, 21.335154], [3.373526, 4.538853, 22.244527], [5.614203, 0.657884, 0.463274], [7.854927, 1.951516, 1.372647], [10.095537, 3.245213, 2.31961], [5.614189, 0.657892, 3.236773], [7.854916, 1.951522, 3.979082], [10.09564, 3.245154, 5.219731], [1.132795, 3.245226, 16.237531], [7.854818, 4.538893, 15.479676], [7.854829, 1.951572, 14.577424], [1.132752, 3.245251, 13.626086], [7.854847, 4.538876, 12.730171], [7.854918, 1.951521, 11.828872], [1.132811, 3.245217, 10.878929], [5.614243, 0.657861, 9.97763], [7.854977, 1.951486, 9.081715], [1.132901, 3.245165, 8.130377], [5.614271, 0.657844, 7.228125], [7.854935, 1.951511, 6.47027], [1.13277, 5.832555, 17.48807], [3.373493, 7.126187, 18.728719], [5.61422, 8.419817, 19.471028], [1.132873, 5.832495, 20.388191], [3.373482, 7.126193, 21.335154], [5.614206, 8.419825, 22.244527], [7.854883, 4.538855, 0.463274], [10.095607, 5.832487, 1.372647], [12.336217, 7.126185, 2.31961], [7.854869, 4.538863, 3.236773], [10.095596, 5.832494, 3.979082], [12.33632, 7.126125, 5.219731], [3.373475, 7.126198, 16.237531], [10.095498, 8.419864, 15.479676], [10.095509, 5.832544, 14.577424], [3.373432, 7.126222, 13.626086], [10.095527, 8.419848, 12.730171], [10.095598, 5.832492, 11.828872], [3.373491, 7.126188, 10.878929], [7.854923, 4.538832, 9.97763], [10.095657, 5.832458, 9.081715], [3.373581, 7.126136, 8.130377], [7.854951, 4.538816, 7.228125], [10.095615, 5.832483, 6.47027]]}}, {"cell": "Σ3(111) tilt boundary with one La", "site": "in place of one W, 0.7 Å from site 2, 17 neighbours at 2.73–3.63 Å and the next at 4.54", "energy_from_the_grain_eV": -2.758, "k_mesh": [5, 5, 2], "energy_eV": -993983.626863209, "stress_GPa": [[1.5111, 0.001, -0.0026], [0.001, 1.5123, 0.0015], [-0.0026, 0.0015, -0.9699]], "total_site_moment_bohr_magnetons": 0.0, "start_made_by": "relaxation in the learned potential PET-OMat", "start_angstrom": {"symbols": ["W", "W", "W", "W", "W", "W", "W", "W", "W", "La", "W", "W", "W", "W", "W", "W", "W", "W", "W", "W", "W", "W", "W", "W", "W", "W", "W", "W", "W", "W", "W", "W", "W", "W", "W", "W", "W", "W", "W", "W", "W", "W", "W", "W", "W", "W", "W", "W", "W", "W", "W", "W", "W", "W", "W", "W", "W", "W", "W", "W", "W", "W", "W", "W", "W", "W", "W", "W", "W", "W", "W", "W", "W", "W", "W", "W", "W", "W", "W", "W", "W", "W", "W", "W", "W", "W", "W", "W", "W", "W", "W", "W", "W", "W", "W", "W"], "cell": [[8.96272, 0.0, 0.0], [4.48136, 7.761943, 0.0], [-2.24068, 1.293657, 22.683283]], "positions": [[3.374892, 1.954778, 17.482254], [5.620333, 3.2461, 18.719667], [7.856217, 4.541466, 19.461254], [3.375229, 1.958139, 20.371485], [5.615034, 3.24916, 21.317586], [7.856439, 4.545561, 22.229232], [1.13424, 0.661519, 0.446132], [3.363264, 1.948621, 1.354642], [5.615721, 3.248762, 2.246526], [1.133845, 0.661747, 3.853639], [3.502956, 2.028461, 3.975624], [5.616505, 3.248311, 5.163576], [5.613623, 3.249974, 16.23369], [3.373854, 4.543106, 15.481146], [3.374044, 1.955518, 14.580985], [5.614636, 3.249391, 13.627992], [3.374814, 4.542552, 12.736372], [3.374689, 1.955781, 11.837217], [5.614923, 3.249224, 10.882741], [1.133458, 0.66197, 10.000318], [3.373168, 1.955152, 9.093223], [5.6148, 3.249296, 8.111528], [1.133035, 0.662213, 7.267354], [3.348773, 1.941885, 6.478856], [5.61593, 5.83637, 17.482254], [7.856424, 7.129722, 18.721651], [10.097815, 8.424027, 19.461254], [5.613189, 5.834398, 20.371485], [7.856211, 7.129844, 21.32041], [10.094379, 8.421788, 22.229232], [3.377501, 4.541, 0.425269], [5.615449, 5.84952, 1.354642], [7.897819, 7.105823, 2.295702], [3.360087, 4.551053, 3.203486], [5.616151, 5.688623, 3.975624], [7.9645, 7.067324, 5.275335], [7.854924, 7.130588, 16.235324], [5.613985, 8.424394, 15.482382], [5.614865, 5.836735, 14.580985], [7.855583, 7.130207, 13.630663], [5.614719, 8.423971, 12.738611], [5.614961, 5.836045, 11.837217], [7.856583, 7.12963, 10.89117], [3.379198, 4.54002, 9.989785], [5.614744, 5.837676, 9.093223], [7.858923, 7.128279, 8.161314], [3.381792, 4.538522, 7.245304], [5.614037, 5.865437, 6.478856], [-1.106528, 1.955226, 17.486369], [1.1298, 3.246047, 18.720313], [3.374885, 4.54251, 19.450314], [-1.106359, 1.95513, 20.394967], [1.134376, 3.249124, 21.317972], [3.375125, 4.542371, 22.227507], [5.615727, 0.664257, 0.42498], [7.867796, 1.948527, 1.354421], [10.096879, 3.296511, 2.296945], [5.615604, 0.644209, 3.203083], [7.729993, 2.028087, 3.974544], [10.098059, 3.374112, 5.275231], [1.133392, 3.250065, 16.234436], [7.854686, 4.542848, 15.481664], [7.855246, 1.955772, 14.581061], [1.13327, 3.249717, 13.630422], [7.854894, 4.542469, 12.736507], [7.855236, 1.955779, 11.837337], [1.133483, 3.25043, 10.890938], [5.614838, 0.667778, 9.989735], [7.856315, 1.955154, 9.093227], [1.133143, 3.253752, 8.161092], [5.614208, 0.672408, 7.245188], [7.880682, 1.941087, 6.478442], [1.133745, 5.836433, 17.482442], [3.375112, 7.135043, 18.720313], [5.61464, 8.424015, 19.46139], [1.137109, 5.834491, 20.371637], [3.374736, 7.129541, 21.317972], [5.618396, 8.421847, 22.229131], [7.853972, 4.541011, 0.42498], [10.097015, 5.836116, 1.360423], [12.296308, 7.106036, 2.296945], [7.871273, 4.551141, 3.203083], [10.096922, 5.83617, 3.990845], [12.229695, 7.066213, 5.275231], [3.373429, 7.129923, 16.234436], [10.095854, 8.424663, 15.481664], [10.09576, 5.836841, 14.582083], [3.373671, 7.130203, 13.630422], [10.096286, 8.424673, 12.736507], [10.096329, 5.836511, 11.83973], [3.373159, 7.129661, 10.890938], [7.850479, 4.54002, 9.989735], [10.09607, 5.836661, 9.101464], [3.370112, 7.128295, 8.161092], [7.846153, 4.53825, 7.245188], [10.095046, 5.837253, 6.494651]]}, "relaxed_by_dft_angstrom": {"symbols": ["W", "W", "W", "W", "W", "W", "W", "W", "W", "La", "W", "W", "W", "W", "W", "W", "W", "W", "W", "W", "W", "W", "W", "W", "W", "W", "W", "W", "W", "W", "W", "W", "W", "W", "W", "W", "W", "W", "W", "W", "W", "W", "W", "W", "W", "W", "W", "W", "W", "W", "W", "W", "W", "W", "W", "W", "W", "W", "W", "W", "W", "W", "W", "W", "W", "W", "W", "W", "W", "W", "W", "W", "W", "W", "W", "W", "W", "W", "W", "W", "W", "W", "W", "W", "W", "W", "W", "W", "W", "W", "W", "W", "W", "W", "W", "W"], "cell": [[8.96272, 0.0, 0.0], [4.48136, 7.761943, 0.0], [-2.24068, 1.293657, 22.683283]], "positions": [[3.374415, 1.95336, 17.480936], [5.625262, 3.243255, 18.71403], [7.856541, 4.543953, 19.46375], [3.375158, 1.960338, 20.360504], [5.613888, 3.249821, 21.315262], [7.856315, 4.545572, 22.217673], [1.13422, 0.66153, 0.443447], [3.354262, 1.943382, 1.346206], [5.615702, 3.248774, 2.232457], [1.133761, 0.661795, 3.911155], [3.497176, 2.025856, 3.9634], [5.614713, 3.249345, 5.146151], [5.610231, 3.251933, 16.233409], [3.37524, 4.542306, 15.482113], [3.374243, 1.954688, 14.583782], [5.614567, 3.249429, 13.627403], [3.374676, 4.542631, 12.740373], [3.374046, 1.955155, 11.839181], [5.614754, 3.249321, 10.891325], [1.133366, 0.662023, 10.002385], [3.374034, 1.955468, 9.10286], [5.614735, 3.249332, 8.112331], [1.133376, 0.662017, 7.291611], [3.349259, 1.941017, 6.481941], [5.61692, 5.837493, 17.480936], [7.855928, 7.130008, 18.717906], [10.095823, 8.422504, 19.46375], [5.611249, 5.83336, 20.360504], [7.856243, 7.129826, 21.318467], [10.094309, 8.42189, 22.217673], [3.379239, 4.539997, 0.424178], [5.615485, 5.859935, 1.346206], [7.902129, 7.103334, 2.285148], [3.358216, 4.552134, 3.191749], [5.615517, 5.694931, 3.9634], [7.958331, 7.070885, 5.288636], [7.856245, 7.129825, 16.235026], [5.613465, 8.424694, 15.487236], [5.615684, 5.836978, 14.583782], [7.856719, 7.129551, 13.634107], [5.614003, 8.424384, 12.741992], [5.615181, 5.836914, 11.839181], [7.858186, 7.128704, 10.897023], [3.383245, 4.537684, 9.99152], [5.614904, 5.836768, 9.10286], [7.862519, 7.126203, 8.17112], [3.380816, 4.539086, 7.252011], [5.615032, 5.86545, 6.481941], [-1.106928, 1.955458, 17.499961], [1.124615, 3.242574, 18.71463], [3.374678, 4.54263, 19.441299], [-1.106384, 1.955143, 20.384617], [1.135995, 3.249676, 21.31561], [3.374912, 4.542495, 22.219835], [5.61566, 0.666447, 0.424165], [7.876802, 1.943327, 1.345919], [10.096772, 3.301976, 2.284894], [5.615384, 0.642505, 3.191777], [7.733553, 2.026033, 3.963238], [10.096204, 3.367825, 5.28849], [1.138194, 3.252947, 16.234207], [7.854526, 4.540809, 15.487081], [7.855423, 1.95567, 14.58928], [1.133639, 3.250893, 13.631458], [7.854792, 4.541757, 12.741806], [7.855406, 1.955681, 11.839899], [1.133468, 3.252613, 10.897049], [5.614886, 0.672492, 9.991737], [7.855733, 1.955492, 9.103332], [1.133586, 3.257454, 8.170937], [5.615064, 0.669532, 7.252533], [7.880445, 1.941224, 6.481422], [1.131952, 5.837468, 17.478153], [3.375528, 7.141269, 18.71463], [5.616869, 8.422729, 19.464369], [1.138787, 5.833522, 20.359974], [3.375068, 7.127863, 21.31561], [5.618344, 8.421878, 22.218223], [7.852042, 4.539974, 0.424165], [10.096956, 5.83615, 1.347711], [12.291523, 7.103396, 2.284894], [7.872639, 4.552184, 3.191777], [10.096856, 5.836207, 3.982626], [12.234212, 7.070963, 5.28849], [3.373335, 7.124323, 16.234207], [10.097539, 8.425821, 15.487081], [10.09528, 5.837117, 14.58191], [3.372836, 7.129295, 13.631458], [10.096851, 8.425117, 12.741806], [10.095794, 5.83682, 11.836505], [3.371261, 7.128583, 10.897049], [7.846419, 4.537622, 9.991737], [10.096087, 5.836651, 9.102206], [3.367127, 7.126061, 8.170937], [7.849072, 4.538948, 7.252533], [10.096154, 5.836613, 6.489947]]}}, {"cell": "Σ3(111) tilt boundary with one La", "site": "in place of one W, 0.0 Å from site 3, 14 neighbours at 2.98–3.34 Å and the next at 4.48", "energy_from_the_grain_eV": -2.594, "k_mesh": [5, 5, 2], "energy_eV": -993983.3777606118, "stress_GPa": [[1.3947, 0.0005, -0.0007], [0.0005, 1.3953, 0.0004], [-0.0007, 0.0004, -2.5494]], "total_site_moment_bohr_magnetons": 0.0, "start_made_by": "relaxation in the learned potential PET-OMat", "start_angstrom": {"symbols": ["W", "W", "W", "W", "W", "W", "W", "W", "W", "W", "W", "W", "W", "W", "W", "W", "W", "W", "W", "W", "W", "W", "W", "W", "W", "W", "W", "W", "W", "W", "W", "W", "W", "W", "W", "W", "W", "W", "W", "W", "W", "W", "W", "W", "W", "W", "W", "W", "W", "W", "W", "W", "W", "W", "W", "W", "W", "W", "W", "La", "W", "W", "W", "W", "W", "W", "W", "W", "W", "W", "W", "W", "W", "W", "W", "W", "W", "W", "W", "W", "W", "W", "W", "W", "W", "W", "W", "W", "W", "W", "W", "W", "W", "W", "W", "W"], "cell": [[8.96272, 0.0, 0.0], [4.48136, 7.761943, 0.0], [-2.24068, 1.293657, 22.683283]], "positions": [[3.374909, 1.955181, 17.48752], [5.616392, 3.247775, 18.721517], [7.857302, 4.5419, 19.444944], [3.376315, 1.954371, 20.365634], [5.615834, 3.247852, 21.311288], [7.857218, 4.541948, 22.219616], [1.135287, 0.653757, 0.41854], [3.386949, 1.948231, 1.336099], [5.6164, 3.266524, 2.264754], [1.134982, 0.643032, 3.168743], [3.455193, 1.90883, 3.943551], [5.617136, 3.290513, 5.223434], [5.613285, 3.250327, 16.243081], [3.373028, 4.543951, 15.498277], [3.373424, 1.956039, 14.600308], [5.613722, 3.249948, 13.649293], [3.371228, 4.542261, 12.759921], [3.374585, 1.95537, 11.864039], [5.613967, 3.252129, 10.919369], [1.132695, 0.65522, 10.029969], [3.38448, 1.949656, 9.128175], [5.613848, 3.267748, 8.194337], [1.132043, 0.643663, 7.304972], [3.450995, 1.911254, 6.515835], [5.615307, 5.836317, 17.487838], [7.857591, 7.129647, 18.721517], [10.098148, 8.422775, 19.450668], [5.619296, 5.834013, 20.366471], [7.857246, 7.130092, 21.311288], [10.100092, 8.421653, 22.211337], [3.382166, 4.545464, 0.41854], [5.616515, 5.835619, 1.343242], [7.841359, 7.120267, 2.264754], [3.391302, 4.55109, 3.168743], [5.616875, 5.835412, 3.975113], [7.820953, 7.107634, 5.223434], [7.853828, 7.131062, 16.243081], [5.613389, 8.42437, 15.498277], [5.613683, 5.837255, 14.599408], [7.854376, 7.130874, 13.649293], [5.613953, 8.426775, 12.759921], [5.614032, 5.837052, 11.86548], [7.852609, 7.129571, 10.919369], [3.379602, 4.546978, 10.029969], [5.614108, 5.837009, 9.120692], [7.839024, 7.121865, 8.194337], [3.389284, 4.55332, 7.304972], [5.613803, 5.837185, 6.483683], [-1.106433, 1.954865, 17.487668], [1.135973, 3.247832, 18.721312], [3.375907, 4.542046, 19.450659], [-1.105195, 1.957183, 20.366545], [1.135866, 3.247895, 21.311184], [3.376065, 4.54398, 22.211284], [5.616697, 0.660885, 0.428784], [7.845733, 1.948139, 1.336054], [10.098144, 3.248149, 2.200488], [5.616395, 0.66106, 3.226411], [7.778586, 1.908417, 3.943453], [10.095289, 3.249798, 5.22517], [1.131997, 3.250128, 16.242411], [7.853727, 4.543964, 15.49843], [7.854079, 1.956134, 14.600358], [1.132357, 3.249921, 13.651916], [7.856595, 4.542309, 12.760074], [7.853584, 1.955327, 11.864218], [1.132539, 3.249815, 10.910828], [5.614032, 0.662424, 10.019182], [7.843318, 1.949604, 9.12834], [1.132353, 3.249923, 8.257227], [5.613123, 0.662947, 7.245202], [7.776862, 1.911085, 6.516334], [1.134513, 5.836296, 17.487668], [3.376172, 7.129082, 18.721952], [5.616477, 8.422828, 19.450659], [1.133125, 5.834066, 20.366545], [3.375918, 7.129228, 21.310282], [5.614881, 8.421724, 22.211284], [7.850914, 4.545588, 0.418422], [10.097781, 5.8488, 1.336054], [12.354655, 7.119981, 2.264825], [7.841603, 4.550963, 3.168191], [10.098607, 5.926812, 3.943453], [12.374501, 7.108523, 5.223981], [3.372924, 7.130957, 16.243375], [10.094801, 8.424708, 15.498036], [10.095029, 5.837575, 14.600358], [3.373134, 7.130835, 13.649527], [10.095361, 8.424385, 12.760783], [10.095482, 5.838406, 11.864218], [3.375526, 7.129455, 10.919341], [7.848235, 4.547135, 10.030368], [10.095303, 5.850158, 9.12834], [3.388749, 7.12182, 8.194502], [7.837822, 4.553147, 7.306537], [10.095435, 5.926971, 6.516334]]}, "relaxed_by_dft_angstrom": {"symbols": ["W", "W", "W", "W", "W", "W", "W", "W", "W", "W", "W", "W", "W", "W", "W", "W", "W", "W", "W", "W", "W", "W", "W", "W", "W", "W", "W", "W", "W", "W", "W", "W", "W", "W", "W", "W", "W", "W", "W", "W", "W", "W", "W", "W", "W", "W", "W", "W", "W", "W", "W", "W", "W", "W", "W", "W", "W", "W", "W", "La", "W", "W", "W", "W", "W", "W", "W", "W", "W", "W", "W", "W", "W", "W", "W", "W", "W", "W", "W", "W", "W", "W", "W", "W", "W", "W", "W", "W", "W", "W", "W", "W", "W", "W", "W", "W"], "cell": [[8.96272, 0.0, 0.0], [4.48136, 7.761943, 0.0], [-2.24068, 1.293657, 22.683283]], "positions": [[3.374704, 1.9553, 17.493981], [5.614529, 3.246602, 18.71675], [7.857297, 4.541903, 19.430186], [3.375916, 1.954601, 20.357354], [5.615854, 3.247666, 21.306623], [7.85734, 4.541878, 22.218997], [1.135269, 0.65507, 0.414776], [3.388727, 1.947204, 1.324553], [5.616459, 3.268848, 2.25381], [1.135222, 0.641618, 3.147591], [3.458245, 1.907068, 3.935944], [5.615728, 3.301747, 5.22256], [5.61596, 3.252502, 16.245088], [3.373414, 4.543057, 15.510723], [3.374238, 1.95557, 14.609986], [5.61383, 3.249965, 13.653503], [3.370014, 4.541222, 12.768896], [3.374642, 1.955336, 11.869141], [5.613896, 3.25232, 10.931128], [1.132581, 0.656608, 10.033959], [3.38675, 1.948346, 9.138712], [5.613949, 3.269062, 8.204938], [1.132637, 0.642279, 7.320852], [3.453716, 1.909683, 6.521658], [5.613408, 5.837413, 17.486763], [7.857677, 7.131848, 18.71675], [10.098231, 8.422727, 19.441472], [5.620932, 5.833069, 20.356161], [7.857417, 7.130168, 21.306623], [10.100071, 8.421665, 22.197977], [3.38102, 4.544823, 0.414776], [5.616568, 5.835589, 1.329683], [7.839376, 7.119054, 2.25381], [3.392645, 4.55159, 3.147591], [5.616404, 5.835683, 3.967903], [7.810519, 7.103237, 5.22256], [7.853283, 7.127658, 16.245088], [5.614356, 8.424483, 15.510723], [5.613669, 5.837262, 14.600414], [7.854415, 7.130771, 13.653503], [5.614246, 8.428345, 12.768896], [5.613519, 5.837349, 11.868866], [7.852409, 7.129536, 10.931128], [3.378343, 4.546382, 10.033959], [5.613914, 5.837121, 9.133124], [7.837936, 7.12112, 8.204938], [3.39078, 4.553499, 7.320852], [5.614207, 5.836951, 6.4889], [-1.106954, 1.953498, 17.488372], [1.137388, 3.247016, 18.714446], [3.375919, 4.542249, 19.440709], [-1.105206, 1.959385, 20.355466], [1.135975, 3.247831, 21.305769], [3.375986, 4.544151, 22.197827], [5.616712, 0.660877, 0.423358], [7.844476, 1.947239, 1.324659], [10.098083, 3.248185, 2.217658], [5.616417, 0.661047, 3.204652], [7.774614, 1.907092, 3.935463], [10.095586, 3.249626, 5.229065], [1.130615, 3.250926, 16.242434], [7.854561, 4.543483, 15.508272], [7.853472, 1.955346, 14.606328], [1.132578, 3.249792, 13.655312], [7.857728, 4.541654, 12.76783], [7.853113, 1.954936, 11.868721], [1.132401, 3.249895, 10.913305], [5.61392, 0.662489, 10.026883], [7.841201, 1.948253, 9.138444], [1.132618, 3.249769, 8.240419], [5.613978, 0.662455, 7.263452], [7.774404, 1.909314, 6.521424], [1.135436, 5.837432, 17.488372], [3.375576, 7.129426, 18.722129], [5.616308, 8.422717, 19.440709], [1.131212, 5.832974, 20.355466], [3.375762, 7.129318, 21.306689], [5.614695, 8.421708, 22.197827], [7.852186, 4.544854, 0.414847], [10.097931, 5.850338, 1.324659], [12.356597, 7.11886, 2.254049], [7.840205, 4.551771, 3.1475], [10.097769, 5.930914, 3.935463], [12.382894, 7.103677, 5.222998], [3.374538, 7.130025, 16.248569], [10.09503, 8.424576, 15.508215], [10.095408, 5.838494, 14.606328], [3.373394, 7.130685, 13.656099], [10.094812, 8.424701, 12.769022], [10.095584, 5.83901, 11.868721], [3.375286, 7.129593, 10.931507], [7.849519, 4.546394, 10.033951], [10.095416, 5.852668, 9.138444], [3.389977, 7.121111, 8.20513], [7.837176, 4.55352, 7.320657], [10.095739, 5.929985, 6.521424]]}}, {"cell": "clean Σ5(310) tilt boundary", "k_mesh": [4, 3, 2], "energy_eV": -1122879.6833611936, "stress_GPa": [[5.3505, -0.0, -0.0], [-0.0, 3.3657, -0.0], [-0.0, -0.0, 0.2856]], "total_site_moment_bohr_magnetons": 0.0, "start_made_by": "relaxation in the learned potential PET-OMat", "start_angstrom": {"symbols": ["W", "W", "W", "W", "W", "W", "W", "W", "W", "W", "W", "W", "W", "W", "W", "W", "W", "W", "W", "W", "W", "W", "W", "W", "W", "W", "W", "W", "W", "W", "W", "W", "W", "W", "W", "W", "W", "W", "W", "W", "W", "W", "W", "W", "W", "W", "W", "W", "W", "W", "W", "W", "W", "W", "W", "W", "W", "W", "W", "W", "W", "W", "W", "W", "W", "W", "W", "W", "W", "W", "W", "W", "W", "W", "W", "W", "W", "W", "W", "W", "W", "W", "W", "W", "W", "W", "W", "W", "W", "W", "W", "W", "W", "W", "W", "W", "W", "W", "W", "W", "W", "W", "W", "W", "W", "W", "W", "W"], "cell": [[9.5064, 0.0, 0.0], [0.0, 10.020625, -0.0], [0.0, 0.0, 18.675206]], "positions": [[2.373036, 4.049415, 14.532093], [3.667235, 2.016267, 15.774028], [3.725442, 5.015273, 16.673245], [2.123932, 3.023642, 17.701114], [0.545757, 0.999343, 0.038928], [3.714557, 4.023416, 1.012449], [2.123932, 1.999118, 2.02547], [2.141042, 5.017799, 3.053339], [3.667235, 3.006492, 3.952556], [1.078836, 2.016267, 13.290159], [2.605029, 0.00496, 12.390942], [2.622139, 3.023642, 11.363073], [1.031514, 0.999343, 10.350052], [8.953514, 9.033728, 9.376531], [2.622139, 1.999118, 8.363511], [1.020629, 0.007487, 7.335642], [1.078836, 3.006492, 6.436425], [2.373036, 0.973344, 5.19449], [3.957436, 9.059728, 14.532093], [5.251635, 7.02658, 15.774028], [5.309842, 0.00496, 16.673245], [3.708332, 8.033954, 17.701114], [2.130157, 6.009656, 0.038928], [5.298957, 9.033728, 1.012449], [3.708332, 7.00943, 2.02547], [3.725442, 0.007487, 3.053339], [5.251635, 8.016805, 3.952556], [2.663236, 7.02658, 13.290159], [4.189429, 5.015273, 12.390942], [4.206539, 8.033954, 11.363073], [2.615914, 6.009656, 10.350052], [1.031514, 4.023416, 9.376531], [4.206539, 7.00943, 8.363511], [2.605029, 5.017799, 7.335642], [2.663236, 8.016805, 6.436425], [3.957436, 5.983657, 5.19449], [5.541836, 4.049415, 14.532093], [6.836035, 2.016267, 15.774028], [6.894242, 5.015273, 16.673245], [5.292732, 3.023642, 17.701114], [3.714557, 0.999343, 0.038928], [6.883357, 4.023416, 1.012449], [5.292732, 1.999118, 2.02547], [5.309842, 5.017799, 3.053339], [6.836035, 3.006492, 3.952556], [4.247636, 2.016267, 13.290159], [5.773829, 0.00496, 12.390942], [5.790939, 3.023642, 11.363073], [4.200314, 0.999343, 10.350052], [2.615914, 9.033728, 9.376531], [5.790939, 1.999118, 8.363511], [4.189429, 0.007487, 7.335642], [4.247636, 3.006492, 6.436425], [5.541836, 0.973344, 5.19449], [7.126236, 9.059728, 14.532093], [8.420435, 7.02658, 15.774028], [8.478642, 0.00496, 16.673245], [6.877132, 8.033954, 17.701114], [5.298957, 6.009656, 0.038928], [8.467757, 9.033728, 1.012449], [6.877132, 7.00943, 2.02547], [6.894242, 0.007487, 3.053339], [8.420435, 8.016805, 3.952556], [5.832036, 7.02658, 13.290159], [7.358229, 5.015273, 12.390942], [7.375339, 8.033954, 11.363073], [5.784714, 6.009656, 10.350052], [4.200314, 4.023416, 9.376531], [7.375339, 7.00943, 8.363511], [5.773829, 5.017799, 7.335642], [5.832036, 8.016805, 6.436425], [7.126236, 5.983657, 5.19449], [8.710636, 4.049415, 14.532093], [0.498435, 2.016267, 15.774028], [0.556642, 5.015273, 16.673245], [8.461532, 3.023642, 17.701114], [6.883357, 0.999343, 0.038928], [0.545757, 4.023416, 1.012449], [8.461532, 1.999118, 2.02547], [8.478642, 5.017799, 3.053339], [0.498435, 3.006492, 3.952556], [7.416436, 2.016267, 13.290159], [8.942629, 0.00496, 12.390942], [8.959739, 3.023642, 11.363073], [7.369114, 0.999343, 10.350052], [5.784714, 9.033728, 9.376531], [8.959739, 1.999118, 8.363511], [7.358229, 0.007487, 7.335642], [7.416436, 3.006492, 6.436425], [8.710636, 0.973344, 5.19449], [0.788636, 9.059728, 14.532093], [2.082835, 7.02658, 15.774028], [2.141042, 0.00496, 16.673245], [0.539532, 8.033954, 17.701114], [8.467757, 6.009656, 0.038928], [2.130157, 9.033728, 1.012449], [0.539532, 7.00943, 2.02547], [0.556642, 0.007487, 3.053339], [2.082835, 8.016805, 3.952556], [9.000836, 7.02658, 13.290159], [1.020629, 5.015273, 12.390942], [1.037739, 8.033954, 11.363073], [8.953514, 6.009656, 10.350052], [7.369114, 4.023416, 9.376531], [1.037739, 7.00943, 8.363511], [8.942629, 5.017799, 7.335642], [9.000836, 8.016805, 6.436425], [0.788636, 5.983657, 5.19449]]}, "relaxed_by_dft_angstrom": {"symbols": ["W", "W", "W", "W", "W", "W", "W", "W", "W", "W", "W", "W", "W", "W", "W", "W", "W", "W", "W", "W", "W", "W", "W", "W", "W", "W", "W", "W", "W", "W", "W", "W", "W", "W", "W", "W", "W", "W", "W", "W", "W", "W", "W", "W", "W", "W", "W", "W", "W", "W", "W", "W", "W", "W", "W", "W", "W", "W", "W", "W", "W", "W", "W", "W", "W", "W", "W", "W", "W", "W", "W", "W", "W", "W", "W", "W", "W", "W", "W", "W", "W", "W", "W", "W", "W", "W", "W", "W", "W", "W", "W", "W", "W", "W", "W", "W", "W", "W", "W", "W", "W", "W", "W", "W", "W", "W", "W", "W"], "cell": [[9.5064, 0.0, 0.0], [0.0, 10.020625, 0.0], [0.0, 0.0, 18.675206]], "positions": [[2.373036, 4.037517, 14.532093], [3.594431, 2.003115, 15.765223], [3.662428, 5.007804, 16.67887], [2.076861, 3.022158, 17.704202], [0.490946, 1.002311, 0.036377], [3.659746, 4.020448, 1.015001], [2.076861, 2.000601, 2.022382], [2.078028, 5.025268, 3.047714], [3.594431, 3.019645, 3.961361], [1.15164, 2.003115, 13.298964], [2.668043, -0.002508, 12.385317], [2.66921, 3.022158, 11.359985], [1.086325, 1.002311, 10.352604], [9.008325, 9.030761, 9.37398], [2.66921, 2.000601, 8.366599], [1.083643, 0.014955, 7.341267], [1.15164, 3.019645, 6.42762], [2.373036, 0.985242, 5.19449], [3.957436, 9.047829, 14.532093], [5.178831, 7.013427, 15.765223], [5.246828, -0.002508, 16.67887], [3.661261, 8.032471, 17.704202], [2.075346, 6.012623, 0.036377], [5.244146, 9.030761, 1.015001], [3.661261, 7.010914, 2.022382], [3.662428, 0.014955, 3.047714], [5.178831, 8.029957, 3.961361], [2.73604, 7.013427, 13.298964], [4.252443, 5.007804, 12.385317], [4.25361, 8.032471, 11.359985], [2.670725, 6.012623, 10.352604], [1.086325, 4.020448, 9.37398], [4.25361, 7.010914, 8.366599], [2.668043, 5.025268, 7.341267], [2.73604, 8.029957, 6.42762], [3.957436, 5.995555, 5.19449], [5.541836, 4.037517, 14.532093], [6.763231, 2.003115, 15.765223], [6.831228, 5.007804, 16.67887], [5.245661, 3.022158, 17.704202], [3.659746, 1.002311, 0.036377], [6.828546, 4.020448, 1.015001], [5.245661, 2.000601, 2.022382], [5.246828, 5.025268, 3.047714], [6.763231, 3.019645, 3.961361], [4.32044, 2.003115, 13.298964], [5.836843, -0.002508, 12.385317], [5.83801, 3.022158, 11.359985], [4.255125, 1.002311, 10.352604], [2.670725, 9.030761, 9.37398], [5.83801, 2.000601, 8.366599], [4.252443, 0.014955, 7.341267], [4.32044, 3.019645, 6.42762], [5.541836, 0.985242, 5.19449], [7.126236, 9.047829, 14.532093], [8.347631, 7.013427, 15.765223], [8.415628, -0.002508, 16.67887], [6.830061, 8.032471, 17.704202], [5.244146, 6.012623, 0.036377], [8.412946, 9.030761, 1.015001], [6.830061, 7.010914, 2.022382], [6.831228, 0.014955, 3.047714], [8.347631, 8.029957, 3.961361], [5.90484, 7.013427, 13.298964], [7.421243, 5.007804, 12.385317], [7.42241, 8.032471, 11.359985], [5.839525, 6.012623, 10.352604], [4.255125, 4.020448, 9.37398], [7.42241, 7.010914, 8.366599], [5.836843, 5.025268, 7.341267], [5.90484, 8.029957, 6.42762], [7.126236, 5.995555, 5.19449], [8.710636, 4.037517, 14.532093], [0.425631, 2.003115, 15.765223], [0.493628, 5.007804, 16.67887], [8.414461, 3.022158, 17.704202], [6.828546, 1.002311, 0.036377], [0.490946, 4.020448, 1.015001], [8.414461, 2.000601, 2.022382], [8.415628, 5.025268, 3.047714], [0.425631, 3.019645, 3.961361], [7.48924, 2.003115, 13.298964], [9.005643, -0.002508, 12.385317], [9.00681, 3.022158, 11.359985], [7.423925, 1.002311, 10.352604], [5.839525, 9.030761, 9.37398], [9.00681, 2.000601, 8.366599], [7.421243, 0.014955, 7.341267], [7.48924, 3.019645, 6.42762], [8.710636, 0.985242, 5.19449], [0.788636, 9.047829, 14.532093], [2.010031, 7.013427, 15.765223], [2.078028, -0.002508, 16.67887], [0.492461, 8.032471, 17.704202], [8.412946, 6.012623, 0.036377], [2.075346, 9.030761, 1.015001], [0.492461, 7.010914, 2.022382], [0.493628, 0.014955, 3.047714], [2.010031, 8.029957, 3.961361], [9.07364, 7.013427, 13.298964], [1.083643, 5.007804, 12.385317], [1.08481, 8.032471, 11.359985], [9.008325, 6.012623, 10.352604], [7.423925, 4.020448, 9.37398], [1.08481, 7.010914, 8.366599], [9.005643, 5.025268, 7.341267], [9.07364, 8.029957, 6.42762], [0.788636, 5.995555, 5.19449]]}}, {"cell": "Σ5(310) tilt boundary with one La", "site": "in place of one W, 0.2 Å from site 2, 14 neighbours at 2.74–3.47 Å and the next at 4.07", "energy_from_the_grain_eV": -2.301, "k_mesh": [4, 3, 2], "energy_eV": -1118744.7955246086, "stress_GPa": [[3.9501, 0.0, -0.1068], [0.0, 2.0499, 0.0], [-0.1068, 0.0, -1.8377]], "total_site_moment_bohr_magnetons": 0.0, "start_made_by": "relaxation in the learned potential PET-OMat", "start_angstrom": {"symbols": ["W", "W", "W", "W", "W", "W", "W", "W", "W", "W", "W", "W", "W", "W", "W", "W", "W", "W", "W", "W", "W", "W", "W", "W", "W", "W", "W", "W", "W", "W", "W", "W", "W", "W", "W", "W", "W", "W", "W", "W", "W", "W", "W", "W", "W", "W", "W", "W", "W", "W", "W", "W", "W", "W", "W", "W", "W", "W", "W", "W", "W", "W", "W", "W", "W", "W", "W", "W", "W", "W", "W", "La", "W", "W", "W", "W", "W", "W", "W", "W", "W", "W", "W", "W", "W", "W", "W", "W", "W", "W", "W", "W", "W", "W", "W", "W", "W", "W", "W", "W", "W", "W", "W", "W", "W", "W", "W", "W"], "cell": [[9.5064, 0.0, 0.0], [0.0, 10.020625, 0.0], [0.0, 0.0, 18.675206]], "positions": [[2.374177, 4.044768, 14.537868], [3.59107, 2.007182, 15.766683], [3.660391, 5.012778, 16.674449], [2.074419, 3.025537, 17.691444], [0.491312, 1.010781, 0.032891], [3.653677, 4.025378, 1.007489], [2.073022, 2.019039, 2.021643], [2.070731, 5.034269, 3.037609], [3.597875, 3.022131, 3.966261], [1.157284, 2.007182, 13.309055], [2.671069, 0.002911, 12.398199], [2.673934, 3.025537, 11.384293], [1.094031, 1.010197, 10.368068], [9.017357, 9.036674, 9.397567], [2.675331, 2.019039, 8.378887], [1.093563, 0.021366, 7.354001], [1.150479, 3.022131, 6.43427], [2.374177, 0.999181, 5.200265], [3.957383, 9.056795, 14.536874], [5.173103, 7.020451, 15.763879], [5.244586, 0.00293, 16.675983], [3.656924, 8.042198, 17.697273], [2.072411, 6.020361, 0.02619], [5.237396, 9.036674, 1.002965], [3.653643, 7.024536, 2.007325], [3.654791, 0.021366, 3.04653], [5.130969, 8.054622, 3.963456], [2.741177, 7.020226, 13.310053], [4.253768, 5.013118, 12.4023], [4.258299, 8.041908, 11.377824], [2.675943, 6.020361, 10.374342], [1.094676, 4.025378, 9.393043], [4.246261, 7.028536, 8.397], [2.677623, 5.034269, 7.362922], [2.737717, 8.044367, 6.439063], [3.885218, 5.999461, 5.173775], [5.541474, 4.039498, 14.536386], [6.760771, 2.005337, 15.765703], [6.830586, 5.013646, 16.666608], [5.240184, 3.02569, 17.69493], [3.654322, 1.010197, 0.032464], [6.818324, 4.013866, 0.979905], [5.239528, 1.987168, 2.005343], [5.19336, 5.000707, 2.956556], [6.764775, 2.941392, 3.931119], [4.32313, 2.006693, 13.307571], [5.838397, 0.003503, 12.400159], [5.843018, 3.025925, 11.380543], [4.257042, 1.010781, 10.367641], [2.675028, 9.040616, 9.391356], [5.839853, 1.98754, 8.39368], [4.254005, 0.026658, 7.354913], [4.341911, 3.039486, 6.431407], [5.529705, 0.969683, 5.194771], [7.127377, 9.057479, 14.537868], [8.34462, 7.0212, 15.761917], [8.416357, 0.003503, 16.675577], [6.82645, 8.039673, 17.696793], [5.238666, 6.023141, 0.008989], [8.411422, 9.036985, 0.999077], [6.820193, 7.024724, 1.993433], [6.825522, 0.004184, 3.03796], [8.410704, 8.078165, 3.922787], [5.910134, 7.0212, 13.313821], [7.424168, 5.013646, 12.409128], [7.428303, 8.039673, 11.378944], [5.846066, 6.025736, 10.398028], [4.260466, 4.025306, 9.398972], [7.434561, 7.024724, 8.407098], [5.816759, 5.019739, 7.49059], [5.84405, 8.078165, 6.477745], [7.127377, 5.779052, 5.200265], [8.71328, 4.039498, 14.539351], [0.425224, 2.006693, 15.768167], [0.494586, 5.013118, 16.673437], [8.411735, 3.025925, 17.695194], [6.826087, 1.001974, 0.026011], [0.487887, 4.025306, 1.00156], [8.414901, 1.98754, 2.006851], [8.437995, 5.019739, 2.90994], [0.406443, 3.039486, 3.969124], [7.493983, 2.005337, 13.310034], [9.010168, 0.00293, 12.399754], [9.01457, 3.02569, 11.380807], [7.428666, 1.001974, 10.374521], [5.843331, 9.036985, 9.401454], [9.015225, 1.987168, 8.395188], [7.429233, 0.004184, 7.36257], [7.489979, 2.941392, 6.469412], [8.725049, 0.969683, 5.20576], [0.790971, 9.056795, 14.538862], [2.007177, 7.020226, 15.765685], [2.077285, 0.002911, 16.677537], [0.490054, 8.041908, 17.697912], [8.408687, 6.025736, 0.002503], [2.073325, 9.040616, 1.009176], [0.502093, 7.028536, 2.00353], [0.49435, 0.026658, 3.045617], [2.010637, 8.044367, 3.961469], [9.081651, 7.020451, 13.311859], [1.087963, 5.012778, 12.401288], [1.091429, 8.042198, 11.378464], [9.016087, 6.023141, 10.391543], [7.436429, 4.013866, 9.420626], [1.094711, 7.024536, 8.393206], [9.061394, 5.000707, 7.443975], [9.123786, 8.054622, 6.437076], [0.863136, 5.999461, 5.226756]]}, "relaxed_by_dft_angstrom": {"symbols": ["W", "W", "W", "W", "W", "W", "W", "W", "W", "W", "W", "W", "W", "W", "W", "W", "W", "W", "W", "W", "W", "W", "W", "W", "W", "W", "W", "W", "W", "W", "W", "W", "W", "W", "W", "W", "W", "W", "W", "W", "W", "W", "W", "W", "W", "W", "W", "W", "W", "W", "W", "W", "W", "W", "W", "W", "W", "W", "W", "W", "W", "W", "W", "W", "W", "W", "W", "W", "W", "W", "W", "La", "W", "W", "W", "W", "W", "W", "W", "W", "W", "W", "W", "W", "W", "W", "W", "W", "W", "W", "W", "W", "W", "W", "W", "W", "W", "W", "W", "W", "W", "W", "W", "W", "W", "W", "W", "W"], "cell": [[9.5064, 0.0, 0.0], [0.0, 10.020625, 0.0], [0.0, 0.0, 18.675206]], "positions": [[2.374177, 4.047211, 14.537869], [3.58175, 2.007669, 15.765765], [3.653828, 5.012546, 16.676527], [2.067894, 3.025273, 17.689625], [0.484395, 1.011189, 0.034848], [3.648078, 4.027652, 1.008761], [2.065798, 2.01382, 2.022365], [2.064846, 5.036367, 3.032851], [3.602819, 3.025106, 3.965489], [1.166604, 2.007669, 13.309972], [2.676638, 0.001475, 12.397286], [2.68046, 3.025273, 11.386112], [1.101577, 1.010279, 10.36528], [9.021761, 9.035273, 9.397658], [2.682555, 2.01382, 8.378166], [1.098083, 0.018862, 7.350378], [1.145535, 3.025106, 6.435042], [2.374177, 0.998734, 5.200266], [3.95642, 9.057766, 14.536107], [5.163053, 7.020653, 15.760445], [5.237127, 0.001999, 16.67668], [3.649218, 8.042774, 17.695575], [2.063656, 6.023517, 0.024456], [5.232993, 9.035273, 1.002873], [3.641106, 7.023706, 2.004407], [3.650271, 0.018862, 3.050153], [5.131202, 8.047921, 3.96564], [2.749372, 7.020561, 13.311991], [4.258396, 5.011809, 12.402696], [4.264415, 8.042417, 11.378648], [2.684698, 6.023517, 10.376075], [1.100275, 4.027652, 9.391771], [4.264019, 7.029144, 8.39306], [2.683507, 5.036367, 7.36768], [2.747031, 8.041363, 6.436089], [3.86274, 5.981185, 5.166702], [5.542397, 4.038257, 14.534121], [6.751021, 2.003757, 15.764289], [6.825364, 5.013943, 16.664883], [5.234536, 3.02492, 17.691675], [3.646777, 1.010279, 0.035252], [6.812113, 4.010939, 0.97662], [5.233044, 1.983819, 2.005192], [5.19679, 5.001389, 2.952392], [6.773386, 2.941065, 3.923993], [4.330385, 2.006843, 13.308397], [5.84343, 0.003028, 12.400703], [5.850455, 3.026723, 11.383568], [4.263958, 1.011189, 10.365684], [2.68194, 9.039206, 9.388355], [5.843221, 1.987943, 8.396861], [4.261474, 0.022471, 7.348773], [4.343459, 3.054624, 6.430262], [5.526026, 0.979551, 5.198739], [7.127377, 9.054019, 14.537869], [8.336516, 7.023343, 15.761139], [8.411323, 0.003028, 16.675034], [6.818954, 8.041857, 17.690587], [5.232906, 6.024018, 0.00727], [8.404172, 9.03834, 0.997951], [6.802508, 7.025687, 1.987376], [6.821478, 0.007929, 3.042459], [8.397207, 8.082915, 3.923242], [5.918238, 7.023343, 13.314598], [7.42939, 5.013943, 12.410854], [7.4358, 8.041857, 11.38515], [5.854772, 6.028109, 10.39879], [4.266164, 4.027074, 9.398274], [7.452245, 7.025687, 8.413155], [5.837252, 5.023815, 7.498901], [5.857547, 8.082915, 6.47729], [7.127377, 5.763192, 5.200266], [8.712357, 4.038257, 14.541617], [0.417969, 2.006843, 15.76734], [0.489958, 5.011809, 16.673041], [8.404299, 3.026723, 17.692169], [6.818722, 1.002756, 0.026261], [0.482189, 4.027074, 1.002257], [8.411533, 1.987943, 2.00367], [8.417502, 5.023815, 2.90163], [0.404895, 3.054624, 3.970269], [7.503732, 2.003757, 13.311448], [9.017627, 0.001999, 12.399057], [9.020217, 3.02492, 11.384062], [7.436031, 1.002756, 10.37427], [5.850582, 9.03834, 9.40258], [9.021709, 1.983819, 8.395339], [7.433276, 0.007929, 7.358072], [7.481368, 2.941065, 6.476538], [8.728728, 0.979551, 5.201793], [0.791934, 9.057766, 14.53963], [1.998981, 7.020561, 15.763746], [2.071716, 0.001475, 16.678452], [0.483939, 8.042417, 17.697089], [8.399982, 6.028109, 0.001741], [2.066414, 9.039206, 1.012177], [0.484335, 7.029144, 2.007471], [0.48688, 0.022471, 3.051758], [2.001323, 8.041363, 3.964442], [9.091701, 7.020653, 13.315292], [1.094525, 5.012546, 12.39921], [1.099136, 8.042774, 11.380162], [9.021848, 6.024018, 10.393261], [7.44264, 4.010939, 9.423911], [1.107248, 7.023706, 8.396124], [9.057963, 5.001389, 7.44814], [9.123552, 8.047921, 6.434891], [0.885614, 5.981185, 5.233829]]}}, {"cell": "Σ5(310) tilt boundary with one La", "site": "in place of one W, 0.4 Å from site 1, with like sites only 2.57 Å apart, 13 neighbours at 2.49–3.43 Å and the next at 3.70", "energy_from_the_grain_eV": -1.974, "k_mesh": [4, 3, 2], "energy_eV": -1118744.480170858, "stress_GPa": [[3.9298, 0.1025, -0.7053], [0.1025, 2.1201, 0.6682], [-0.7053, 0.6682, -1.6078]], "total_site_moment_bohr_magnetons": 0.0, "start_made_by": "relaxation in the learned potential PET-OMat", "start_angstrom": {"symbols": ["W", "W", "W", "W", "W", "W", "W", "W", "W", "W", "W", "W", "W", "W", "W", "W", "W", "W", "W", "W", "W", "W", "W", "W", "W", "W", "W", "W", "W", "W", "W", "W", "W", "W", "W", "W", "W", "W", "W", "W", "W", "W", "W", "W", "W", "W", "W", "W", "W", "W", "W", "W", "W", "W", "W", "W", "W", "W", "W", "W", "W", "W", "W", "W", "W", "W", "W", "W", "W", "W", "W", "W", "W", "W", "W", "W", "W", "W", "W", "W", "W", "W", "W", "W", "W", "W", "W", "W", "W", "W", "W", "La", "W", "W", "W", "W", "W", "W", "W", "W", "W", "W", "W", "W", "W", "W", "W", "W"], "cell": [[9.5064, 0.0, 0.0], [0.0, 10.020625, 0.0], [0.0, 0.0, 18.675206]], "positions": [[2.404007, 3.868068, 14.518104], [3.648693, 1.944402, 15.794579], [3.740706, 4.906612, 16.745162], [2.109687, 2.971814, 17.743115], [0.514675, 0.98106, 0.056426], [3.683455, 3.989095, 1.053584], [2.095712, 1.977806, 2.046051], [2.093352, 5.011901, 3.066314], [3.611562, 3.009286, 3.975034], [1.096817, 2.00627, 13.271409], [2.650518, 0.053157, 12.344365], [2.648505, 3.058398, 11.354458], [1.065808, 1.037978, 10.33325], [8.979928, 9.062644, 9.349403], [2.657029, 2.02778, 8.364445], [1.0669, 0.035066, 7.333091], [1.142432, 3.03826, 6.437613], [2.376097, 0.992922, 5.204302], [4.015337, 9.13978, 14.491809], [5.284023, 6.992301, 15.829748], [5.281412, -0.026066, 16.70639], [3.701703, 8.008075, 17.748027], [2.098033, 5.985506, 0.059502], [5.260475, 9.003757, 1.030364], [3.67759, 6.987782, 2.052095], [3.674171, 0.000491, 3.066962], [5.192728, 8.023203, 3.969002], [2.680936, 7.144058, 13.096322], [4.228232, 5.038824, 12.397868], [4.246694, 8.078211, 11.320219], [2.650599, 6.038241, 10.3342], [1.068843, 4.048448, 9.382414], [4.241121, 7.031628, 8.366153], [2.655203, 5.04289, 7.345986], [2.727761, 8.044122, 6.43142], [3.959925, 6.000476, 5.209623], [5.554484, 4.052399, 14.5467], [6.793775, 1.991882, 15.779935], [6.855075, 4.97024, 16.718185], [5.280722, 2.992817, 17.734709], [3.681646, 0.977638, 0.062852], [6.84951, 3.99572, 1.045791], [5.266019, 1.976, 2.042913], [5.261432, 5.011023, 3.078219], [6.780683, 3.010949, 3.972377], [4.295109, 2.01491, 13.300035], [5.821777, 0.034928, 12.381611], [5.816931, 3.057555, 11.369744], [4.242063, 1.036518, 10.344618], [2.655189, 9.066353, 9.345486], [5.824268, 2.028749, 8.368024], [4.239541, 0.036321, 7.336594], [4.312514, 3.039888, 6.437534], [5.544958, 0.994394, 5.203487], [7.134212, 9.070489, 14.528083], [8.281724, 6.997706, 15.764989], [8.444444, -0.02053, 16.688654], [6.857369, 8.012083, 17.739957], [5.267469, 5.984908, 0.076454], [8.439155, 9.006791, 1.030428], [6.845881, 6.99285, 2.04625], [6.845127, 0.003057, 3.076803], [8.362189, 8.022012, 3.968338], [5.847553, 7.051355, 13.317026], [7.397573, 5.050273, 12.414241], [7.389962, 8.061819, 11.352881], [5.820586, 6.037116, 10.36266], [4.237867, 4.047505, 9.382821], [7.406204, 7.029919, 8.36743], [5.82427, 5.044535, 7.352181], [5.895565, 8.043009, 6.431766], [7.12757, 5.999173, 5.20899], [8.738604, 4.075962, 14.540361], [0.467036, 1.977191, 15.771434], [0.468029, 4.913707, 16.798218], [8.441026, 2.992634, 17.73286], [6.853081, 0.966959, 0.062353], [0.511255, 3.987817, 1.060777], [8.432993, 1.97727, 2.041198], [8.430998, 5.011016, 3.076956], [0.441696, 3.007909, 3.9765], [7.469767, 2.040996, 13.302359], [8.971016, 0.033651, 12.347814], [8.979299, 3.060021, 11.357248], [7.401852, 1.036533, 10.344223], [5.83036, 9.063762, 9.356612], [8.990938, 2.027672, 8.364218], [7.405135, 0.035332, 7.338435], [7.479677, 3.038128, 6.435973], [8.712277, 0.991104, 5.202149], [0.771399, 9.242224, 14.459837], [1.96495, 6.796263, 15.493392], [2.10661, -0.02653, 16.712492], [0.491872, 8.00796, 17.747368], [8.425068, 5.989162, 0.078363], [2.096527, 9.00367, 1.037833], [0.509395, 6.98837, 2.052155], [0.508111, 0.000937, 3.0652], [2.02326, 8.019612, 3.972431], [9.030916, 7.08529, 13.275509], [1.059974, 5.031704, 12.409221], [1.038721, 8.081468, 11.298642], [8.984211, 6.038739, 10.354555], [7.404548, 4.047818, 9.383925], [1.068154, 7.030083, 8.361246], [8.991199, 5.04311, 7.349946], [9.06276, 8.041999, 6.429764], [0.790101, 5.996329, 5.208871]]}, "relaxed_by_dft_angstrom": {"symbols": ["W", "W", "W", "W", "W", "W", "W", "W", "W", "W", "W", "W", "W", "W", "W", "W", "W", "W", "W", "W", "W", "W", "W", "W", "W", "W", "W", "W", "W", "W", "W", "W", "W", "W", "W", "W", "W", "W", "W", "W", "W", "W", "W", "W", "W", "W", "W", "W", "W", "W", "W", "W", "W", "W", "W", "W", "W", "W", "W", "W", "W", "W", "W", "W", "W", "W", "W", "W", "W", "W", "W", "W", "W", "W", "W", "W", "W", "W", "W", "W", "W", "W", "W", "W", "W", "W", "W", "W", "W", "W", "W", "La", "W", "W", "W", "W", "W", "W", "W", "W", "W", "W", "W", "W", "W", "W", "W", "W"], "cell": [[9.5064, 0.0, 0.0], [0.0, 10.020625, 0.0], [0.0, 0.0, 18.675206]], "positions": [[2.415529, 3.882196, 14.507298], [3.642375, 1.930141, 15.792894], [3.765756, 4.907575, 16.757256], [2.112605, 2.974383, 17.735812], [0.52233, 0.979759, 0.05595], [3.688938, 3.992207, 1.053121], [2.098778, 1.978232, 2.04635], [2.095751, 5.008892, 3.067851], [3.609955, 3.00463, 3.974325], [1.09073, 2.009691, 13.266692], [2.639551, 0.057457, 12.342508], [2.638253, 3.060582, 11.350713], [1.058364, 1.036623, 10.330803], [8.96894, 9.063078, 9.349112], [2.65021, 2.028003, 8.361548], [1.061722, 0.035903, 7.333349], [1.137324, 3.038538, 6.437662], [2.369089, 0.992938, 5.205347], [4.055736, 9.163502, 14.486845], [5.331801, 6.99158, 15.852757], [5.290814, -0.030501, 16.720784], [3.718712, 8.007251, 17.762122], [2.112602, 5.989525, 0.057839], [5.269108, 9.007239, 1.038682], [3.679777, 6.983717, 2.057092], [3.675456, -0.00087, 3.070014], [5.191156, 8.019164, 3.970342], [2.623486, 7.146663, 13.09837], [4.205521, 5.050273, 12.420172], [4.230277, 8.078521, 11.323843], [2.636863, 6.040356, 10.338463], [1.059353, 4.048126, 9.379107], [4.235551, 7.033556, 8.36574], [2.645877, 5.045336, 7.346838], [2.729393, 8.042821, 6.432093], [3.95459, 6.000019, 5.207527], [5.558533, 4.041744, 14.543885], [6.795603, 1.977728, 15.782024], [6.87782, 4.967566, 16.709274], [5.282596, 2.99115, 17.732211], [3.68681, 0.978692, 0.068168], [6.858911, 3.997883, 1.041454], [5.27073, 1.977114, 2.042082], [5.266844, 5.008906, 3.081912], [6.78448, 3.009462, 3.967362], [4.276977, 2.018629, 13.292104], [5.811804, 0.037789, 12.384342], [5.806725, 3.060875, 11.371138], [4.23162, 1.038213, 10.343572], [2.645171, 9.065345, 9.350385], [5.816697, 2.029949, 8.367457], [4.234981, 0.038033, 7.337354], [4.307663, 3.040912, 6.438082], [5.537148, 1.000785, 5.203323], [7.143888, 9.077196, 14.513113], [8.31851, 7.007473, 15.772609], [8.451462, -0.022316, 16.69485], [6.872552, 8.013567, 17.745347], [5.285226, 5.986482, 0.086343], [8.448211, 9.010791, 1.033038], [6.85277, 6.990214, 2.045149], [6.848676, -0.000661, 3.085371], [8.36628, 8.016639, 3.965371], [5.822349, 7.054872, 13.322649], [7.382114, 5.052271, 12.411731], [7.376166, 8.062863, 11.347793], [5.805449, 6.036927, 10.363853], [4.229161, 4.051695, 9.385042], [7.398711, 7.030833, 8.363756], [5.81551, 5.046258, 7.351441], [5.896521, 8.045114, 6.428342], [7.122172, 5.995837, 5.206986], [8.745288, 4.06424, 14.533686], [0.473526, 1.976743, 15.777896], [0.492153, 4.912388, 16.776722], [8.445777, 2.991983, 17.72538], [6.862733, 0.966102, 0.067902], [0.521749, 3.991206, 1.056393], [8.43704, 1.977476, 2.041424], [8.434007, 5.008257, 3.076236], [0.44563, 3.004846, 3.974129], [7.458427, 2.038459, 13.300731], [8.960667, 0.037872, 12.348495], [8.970945, 3.059259, 11.354786], [7.390617, 1.038584, 10.34406], [5.819102, 9.063617, 9.361296], [8.983395, 2.028762, 8.361609], [7.399411, 0.03714, 7.340857], [7.473887, 3.03557, 6.43536], [8.707041, 0.990178, 5.202631], [0.772912, 9.224517, 14.45018], [2.061077, 6.780575, 15.494782], [2.116861, -0.040569, 16.717944], [0.504933, 8.00393, 17.74157], [8.440322, 5.9891, 0.074981], [2.102697, 9.002878, 1.042318], [0.515629, 6.987046, 2.052857], [0.510954, 0.00023, 3.066364], [2.023461, 8.017446, 3.97807], [8.994676, 7.09015, 13.265082], [1.038048, 5.030813, 12.397523], [1.025895, 8.085032, 11.298425], [8.970274, 6.040164, 10.35121], [7.395579, 4.050822, 9.384043], [1.060686, 7.030135, 8.360862], [8.981834, 5.046009, 7.345287], [9.06467, 8.043658, 6.423804], [0.782883, 5.993915, 5.206981]]}}, {"cell": "clean Σ5(210) tilt boundary", "k_mesh": [4, 5, 2], "energy_eV": -873348.3189772194, "stress_GPa": [[3.3706, -0.0, -0.0], [-0.0, 5.5311, -0.2072], [-0.0, -0.2072, -0.4242]], "total_site_moment_bohr_magnetons": 0.0, "start_made_by": "relaxation in the learned potential PET-OMat", "start_angstrom": {"symbols": ["W", "W", "W", "W", "W", "W", "W", "W", "W", "W", "W", "W", "W", "W", "W", "W", "W", "W", "W", "W", "W", "W", "W", "W", "W", "W", "W", "W", "W", "W", "W", "W", "W", "W", "W", "W", "W", "W", "W", "W", "W", "W", "W", "W", "W", "W", "W", "W", "W", "W", "W", "W", "W", "W", "W", "W", "W", "W", "W", "W", "W", "W", "W", "W", "W", "W", "W", "W", "W", "W", "W", "W", "W", "W", "W", "W", "W", "W", "W", "W", "W", "W", "W", "W"], "cell": [[9.5064, 0.0, 0.0], [0.0, 7.085652, -0.0], [0.0, 3.306638, 20.520443]], "positions": [[3.970209, 3.600212, 15.519647], [0.779628, 8.123897, 16.835357], [2.358479, 5.814654, 17.08991], [0.761426, 3.705088, 18.057112], [2.355851, 8.637612, 18.879548], [0.770476, 6.485884, 19.421484], [2.352271, 4.395196, 20.117152], [0.767871, 5.997324, 0.43363], [2.354876, 3.906635, 1.129298], [0.771451, 1.754907, 1.671234], [2.345826, 6.687431, 2.49367], [0.774079, 4.577866, 3.460872], [2.364028, 2.268622, 3.715425], [8.723409, 6.792307, 5.031135], [2.373225, 8.440734, 14.781387], [0.788469, 6.260238, 14.281491], [2.377151, 4.167662, 13.43645], [0.790632, 9.103131, 12.713477], [2.374877, 6.957608, 12.073892], [0.790309, 4.85036, 11.343354], [2.374733, 2.725587, 10.60598], [0.790333, 7.666932, 9.944802], [2.374709, 5.542159, 9.207428], [0.790477, 3.434911, 8.47689], [2.375032, 1.289388, 7.837305], [0.792751, 6.224857, 7.114332], [2.372869, 4.132281, 6.269291], [0.788825, 1.951785, 5.769395], [7.139009, 3.600212, 15.519647], [3.948428, 8.123897, 16.835357], [5.527279, 5.814654, 17.08991], [3.930226, 3.705088, 18.057112], [5.524651, 8.637612, 18.879548], [3.939276, 6.485884, 19.421484], [5.521071, 4.395196, 20.117152], [3.936671, 5.997324, 0.43363], [5.523676, 3.906635, 1.129298], [3.940251, 1.754907, 1.671234], [5.514626, 6.687431, 2.49367], [3.942879, 4.577866, 3.460872], [5.532828, 2.268622, 3.715425], [2.385809, 6.792307, 5.031135], [5.542025, 8.440734, 14.781387], [3.957269, 6.260238, 14.281491], [5.545951, 4.167662, 13.43645], [3.959432, 9.103131, 12.713477], [5.543677, 6.957608, 12.073892], [3.959109, 4.85036, 11.343354], [5.543533, 2.725587, 10.60598], [3.959133, 7.666932, 9.944802], [5.543509, 5.542159, 9.207428], [3.959277, 3.434911, 8.47689], [5.543832, 1.289388, 7.837305], [3.961551, 6.224857, 7.114332], [5.541669, 4.132281, 6.269291], [3.957625, 1.951785, 5.769395], [0.801409, 3.600212, 15.519647], [7.117228, 8.123897, 16.835357], [8.696079, 5.814654, 17.08991], [7.099026, 3.705088, 18.057112], [8.693451, 8.637612, 18.879548], [7.108076, 6.485884, 19.421484], [8.689871, 4.395196, 20.117152], [7.105471, 5.997324, 0.43363], [8.692476, 3.906635, 1.129298], [7.109051, 1.754907, 1.671234], [8.683426, 6.687431, 2.49367], [7.111679, 4.577866, 3.460872], [8.701628, 2.268622, 3.715425], [5.554609, 6.792307, 5.031135], [8.710825, 8.440734, 14.781387], [7.126069, 6.260238, 14.281491], [8.714751, 4.167662, 13.43645], [7.128232, 9.103131, 12.713477], [8.712477, 6.957608, 12.073892], [7.127909, 4.85036, 11.343354], [8.712333, 2.725587, 10.60598], [7.127933, 7.666932, 9.944802], [8.712309, 5.542159, 9.207428], [7.128077, 3.434911, 8.47689], [8.712632, 1.289388, 7.837305], [7.130351, 6.224857, 7.114332], [8.710469, 4.132281, 6.269291], [7.126425, 1.951785, 5.769395]]}, "relaxed_by_dft_angstrom": {"symbols": ["W", "W", "W", "W", "W", "W", "W", "W", "W", "W", "W", "W", "W", "W", "W", "W", "W", "W", "W", "W", "W", "W", "W", "W", "W", "W", "W", "W", "W", "W", "W", "W", "W", "W", "W", "W", "W", "W", "W", "W", "W", "W", "W", "W", "W", "W", "W", "W", "W", "W", "W", "W", "W", "W", "W", "W", "W", "W", "W", "W", "W", "W", "W", "W", "W", "W", "W", "W", "W", "W", "W", "W", "W", "W", "W", "W", "W", "W", "W", "W", "W", "W", "W", "W"], "cell": [[9.5064, 0.0, 0.0], [0.0, 7.085652, 0.0], [0.0, 3.306638, 20.520443]], "positions": [[3.996915, 3.588903, 15.539296], [0.775267, 8.171619, 16.817255], [2.34788, 5.810677, 17.122332], [0.736823, 3.701571, 18.064305], [2.341086, 8.6205, 18.886133], [0.757346, 6.487982, 19.422564], [2.335511, 4.38627, 20.125752], [0.751111, 6.006249, 0.42503], [2.341746, 3.904537, 1.128218], [0.756686, 1.772019, 1.664649], [2.321223, 6.690948, 2.486477], [0.76348, 4.581842, 3.42845], [2.359667, 2.2209, 3.733527], [8.750115, 6.803617, 5.011486], [2.380183, 8.383916, 14.762069], [0.794782, 6.221426, 14.262288], [2.389247, 4.145923, 13.441897], [0.799712, 9.100869, 12.711982], [2.382005, 6.95183, 12.055969], [0.797826, 4.84338, 11.342468], [2.383155, 2.723658, 10.603787], [0.798755, 7.668861, 9.946995], [2.382226, 5.549139, 9.208314], [0.797605, 3.440689, 8.494813], [2.384112, 1.29165, 7.8388], [0.804847, 6.246596, 7.108885], [2.379182, 4.171093, 6.288494], [0.795783, 2.008603, 5.788713], [7.165715, 3.588903, 15.539296], [3.944067, 8.171619, 16.817255], [5.51668, 5.810677, 17.122332], [3.905623, 3.701571, 18.064305], [5.509886, 8.6205, 18.886133], [3.926146, 6.487982, 19.422564], [5.504311, 4.38627, 20.125752], [3.919911, 6.006249, 0.42503], [5.510546, 3.904537, 1.128218], [3.925486, 1.772019, 1.664649], [5.490023, 6.690948, 2.486477], [3.93228, 4.581842, 3.42845], [5.528467, 2.2209, 3.733527], [2.412515, 6.803617, 5.011486], [5.548983, 8.383916, 14.762069], [3.963582, 6.221426, 14.262288], [5.558047, 4.145923, 13.441897], [3.968512, 9.100869, 12.711982], [5.550805, 6.95183, 12.055969], [3.966626, 4.84338, 11.342468], [5.551955, 2.723658, 10.603787], [3.967555, 7.668861, 9.946995], [5.551026, 5.549139, 9.208314], [3.966405, 3.440689, 8.494813], [5.552912, 1.29165, 7.8388], [3.973647, 6.246596, 7.108885], [5.547982, 4.171093, 6.288494], [3.964583, 2.008603, 5.788713], [0.828115, 3.588903, 15.539296], [7.112867, 8.171619, 16.817255], [8.68548, 5.810677, 17.122332], [7.074423, 3.701571, 18.064305], [8.678686, 8.6205, 18.886133], [7.094946, 6.487982, 19.422564], [8.673111, 4.38627, 20.125752], [7.088711, 6.006249, 0.42503], [8.679346, 3.904537, 1.128218], [7.094286, 1.772019, 1.664649], [8.658823, 6.690948, 2.486477], [7.10108, 4.581842, 3.42845], [8.697267, 2.2209, 3.733527], [5.581315, 6.803617, 5.011486], [8.717783, 8.383916, 14.762069], [7.132382, 6.221426, 14.262288], [8.726847, 4.145923, 13.441897], [7.137312, 9.100869, 12.711982], [8.719605, 6.95183, 12.055969], [7.135426, 4.84338, 11.342468], [8.720755, 2.723658, 10.603787], [7.136355, 7.668861, 9.946995], [8.719826, 5.549139, 9.208314], [7.135205, 3.440689, 8.494813], [8.721712, 1.29165, 7.8388], [7.142447, 6.246596, 7.108885], [8.716782, 4.171093, 6.288494], [7.133383, 2.008603, 5.788713]]}}, {"cell": "Σ5(210) tilt boundary with one La", "site": "in place of one W, 0.2 Å from site 1, 1 neighbour at 2.55 Å and the next at 2.94", "energy_from_the_grain_eV": -3.476, "k_mesh": [4, 5, 2], "energy_eV": -869214.533201745, "stress_GPa": [[1.6713, 0.0082, -0.1629], [0.0082, 2.9986, -1.0282], [-0.1629, -1.0282, -3.8855]], "total_site_moment_bohr_magnetons": 0.0, "start_made_by": "relaxation in the learned potential PET-OMat", "start_angstrom": {"symbols": ["W", "W", "W", "W", "W", "W", "W", "W", "W", "W", "W", "W", "W", "W", "W", "W", "W", "W", "W", "W", "W", "W", "W", "W", "W", "W", "W", "W", "La", "W", "W", "W", "W", "W", "W", "W", "W", "W", "W", "W", "W", "W", "W", "W", "W", "W", "W", "W", "W", "W", "W", "W", "W", "W", "W", "W", "W", "W", "W", "W", "W", "W", "W", "W", "W", "W", "W", "W", "W", "W", "W", "W", "W", "W", "W", "W", "W", "W", "W", "W", "W", "W", "W", "W"], "cell": [[9.5064, 0.0, 0.0], [0.0, 7.085652, 0.0], [0.0, 3.306638, 20.520443]], "positions": [[3.774638, 3.603396, 15.518719], [0.764106, 8.252903, 16.812412], [2.358792, 5.852458, 17.146099], [0.728197, 3.773544, 18.079795], [2.354618, 8.702011, 18.8883], [0.778946, 6.574486, 19.461727], [2.352607, 4.462743, 20.148052], [0.771851, 6.079459, 0.440615], [2.356251, 3.984181, 1.160944], [0.784659, 1.848621, 1.704647], [2.344733, 6.763739, 2.489938], [0.777694, 4.656704, 3.469601], [2.365047, 2.288139, 3.755307], [8.727379, 6.824312, 5.015284], [2.376404, 8.282723, 14.730168], [0.770282, 6.145267, 14.262728], [2.381548, 4.063424, 13.332728], [0.7982, 9.02615, 12.678548], [2.376569, 6.878788, 12.027956], [0.786451, 4.7817, 11.305573], [2.377865, 2.654124, 10.564024], [0.79598, 7.605538, 9.91285], [2.376956, 5.496153, 9.169478], [0.793052, 3.390147, 8.477196], [2.378526, 1.241531, 7.819302], [0.798277, 6.195934, 7.0741], [2.375751, 4.140313, 6.286861], [0.793083, 1.977352, 5.7865], [7.149385, 3.612911, 15.80115], [3.965988, 8.252903, 16.812412], [5.466906, 5.907451, 17.316155], [3.961268, 3.773544, 18.079795], [5.527181, 8.688706, 18.906908], [3.933555, 6.574486, 19.461727], [5.503697, 4.46317, 20.210561], [3.933362, 6.079459, 0.440615], [5.517271, 3.98286, 1.179994], [3.924576, 1.848621, 1.704647], [5.499424, 6.764763, 2.501454], [3.93989, 4.656704, 3.469601], [5.525679, 2.287042, 3.758922], [2.396185, 6.824821, 5.007094], [5.51802, 8.267764, 14.711695], [3.981219, 6.145267, 14.262728], [5.522962, 4.076529, 13.359612], [3.958851, 9.02615, 12.678548], [5.545577, 6.89342, 11.994707], [3.96746, 4.7817, 11.305573], [5.546288, 2.65774, 10.564918], [3.95975, 7.605538, 9.91285], [5.546306, 5.494159, 9.173828], [3.960086, 3.390147, 8.477196], [5.546148, 1.242828, 7.817678], [3.964818, 6.195934, 7.0741], [5.543626, 4.141069, 6.287027], [3.959725, 1.977352, 5.7865], [1.017731, 3.603396, 15.518719], [7.118247, 7.991518, 16.830981], [8.757077, 5.907451, 17.316155], [7.097933, 3.774724, 18.3375], [8.688455, 8.688706, 18.906908], [7.109451, 6.583431, 19.541443], [8.707916, 4.46317, 20.210561], [7.105807, 6.07084, 0.486788], [8.701631, 3.98286, 1.179994], [7.107818, 1.841301, 1.729144], [8.696442, 6.764763, 2.501454], [7.111992, 4.647897, 3.499928], [8.710814, 2.287042, 3.758922], [5.571391, 6.824312, 5.015284], [8.741187, 8.267764, 14.711695], [7.128951, 6.181265, 14.093122], [8.746533, 4.076529, 13.359612], [7.131726, 9.051879, 12.678901], [8.71396, 6.89342, 11.994707], [7.130156, 4.775516, 11.279437], [8.715841, 2.65774, 10.564918], [7.131065, 7.61397, 9.912044], [8.714005, 5.494159, 9.173828], [7.129769, 3.387106, 8.470099], [8.717303, 1.242828, 7.817678], [7.134748, 6.197645, 7.079312], [8.714276, 4.141069, 6.287027], [7.129604, 1.980292, 5.781095]]}, "relaxed_by_dft_angstrom": {"symbols": ["W", "W", "W", "W", "W", "W", "W", "W", "W", "W", "W", "W", "W", "W", "W", "W", "W", "W", "W", "W", "W", "W", "W", "W", "W", "W", "W", "W", "La", "W", "W", "W", "W", "W", "W", "W", "W", "W", "W", "W", "W", "W", "W", "W", "W", "W", "W", "W", "W", "W", "W", "W", "W", "W", "W", "W", "W", "W", "W", "W", "W", "W", "W", "W", "W", "W", "W", "W", "W", "W", "W", "W", "W", "W", "W", "W", "W", "W", "W", "W", "W", "W", "W", "W"], "cell": [[9.5064, 0.0, 0.0], [0.0, 7.085652, 0.0], [0.0, 3.306638, 20.520443]], "positions": [[3.781198, 3.585684, 15.497169], [0.76035, 8.204258, 16.813435], [2.353166, 5.833349, 17.157469], [0.722133, 3.766782, 18.091983], [2.345661, 8.710469, 18.882346], [0.764461, 6.570895, 19.46463], [2.340469, 4.460826, 20.153], [0.756142, 6.072484, 0.440846], [2.344214, 3.981353, 1.154722], [0.771293, 1.837106, 1.69835], [2.317992, 6.746804, 2.504263], [0.768614, 4.632897, 3.457866], [2.364122, 2.266152, 3.748506], [8.76563, 6.828193, 5.017105], [2.376392, 8.304313, 14.733076], [0.775449, 6.14875, 14.269241], [2.382635, 4.075136, 13.312572], [0.805273, 9.034801, 12.680175], [2.382306, 6.896895, 12.025867], [0.79022, 4.793259, 11.313092], [2.384489, 2.662373, 10.560431], [0.802761, 7.617001, 9.914959], [2.384304, 5.508468, 9.169937], [0.799646, 3.404552, 8.477336], [2.38811, 1.253163, 7.821697], [0.810564, 6.20935, 7.085498], [2.384054, 4.145686, 6.281314], [0.803264, 1.985265, 5.792054], [7.167973, 3.602491, 15.787932], [3.960107, 8.216046, 16.808843], [5.449318, 5.905441, 17.29917], [3.950405, 3.765081, 18.071974], [5.521897, 8.694558, 18.8977], [3.925692, 6.569797, 19.45612], [5.49447, 4.464877, 20.202569], [3.91843, 6.073314, 0.437416], [5.506125, 3.9769, 1.173005], [3.913989, 1.839209, 1.695798], [5.4709, 6.749421, 2.50671], [3.933469, 4.634414, 3.457074], [5.520116, 2.26855, 3.753822], [2.417316, 6.81836, 5.017863], [5.51815, 8.289437, 14.723323], [3.976375, 6.155223, 14.263085], [5.529266, 4.085215, 13.350177], [3.959377, 9.035868, 12.677838], [5.551497, 6.906704, 12.005339], [3.97698, 4.793374, 11.313097], [5.554492, 2.666736, 10.564407], [3.967353, 7.616664, 9.91336], [5.555482, 5.507461, 9.177719], [3.970507, 3.404594, 8.476463], [5.556165, 1.255582, 7.819772], [3.979767, 6.208614, 7.081695], [5.552999, 4.14553, 6.284364], [3.967393, 1.982701, 5.791767], [1.037748, 3.590125, 15.526524], [7.107432, 7.921536, 16.836096], [8.760091, 5.913772, 17.311267], [7.090678, 3.765669, 18.331438], [8.674637, 8.69484, 18.897475], [7.097863, 6.573948, 19.547746], [8.693351, 4.463431, 20.206206], [7.090259, 6.07169, 0.481979], [8.687349, 3.975954, 1.173743], [7.09519, 1.830192, 1.73069], [8.662851, 6.745932, 2.510994], [7.104381, 4.62898, 3.499294], [8.71158, 2.267628, 3.75356], [5.591534, 6.828642, 5.014315], [8.742818, 8.283577, 14.72291], [7.134036, 6.191744, 14.126828], [8.748699, 4.08242, 13.35079], [7.135626, 9.055883, 12.688108], [8.719891, 6.905205, 12.004684], [7.136319, 4.791402, 11.282839], [8.72097, 2.666509, 10.564638], [7.138141, 7.625562, 9.911257], [8.719444, 5.507575, 9.178125], [7.138143, 3.400595, 8.467987], [8.726775, 1.256083, 7.819809], [7.147973, 6.21074, 7.081369], [8.722075, 4.146694, 6.283711], [7.13872, 1.986719, 5.782979]]}}, {"cell": "Σ5(210) tilt boundary with one La", "site": "in place of one W, 0.3 Å from site 4, 1 neighbour at 2.53 Å and the next at 2.97", "energy_from_the_grain_eV": -3.204, "k_mesh": [4, 5, 2], "energy_eV": -869214.2608674358, "stress_GPa": [[1.5447, -0.0358, -0.5701], [-0.0358, 2.3846, 1.421], [-0.5701, 1.421, -3.8978]], "total_site_moment_bohr_magnetons": 0.0, "start_made_by": "relaxation in the learned potential PET-OMat", "start_angstrom": {"symbols": ["W", "W", "W", "La", "W", "W", "W", "W", "W", "W", "W", "W", "W", "W", "W", "W", "W", "W", "W", "W", "W", "W", "W", "W", "W", "W", "W", "W", "W", "W", "W", "W", "W", "W", "W", "W", "W", "W", "W", "W", "W", "W", "W", "W", "W", "W", "W", "W", "W", "W", "W", "W", "W", "W", "W", "W", "W", "W", "W", "W", "W", "W", "W", "W", "W", "W", "W", "W", "W", "W", "W", "W", "W", "W", "W", "W", "W", "W", "W", "W", "W", "W", "W", "W"], "cell": [[9.5064, 0.0, 0.0], [0.0, 7.085652, 0.0], [0.0, 3.306638, 20.520443]], "positions": [[3.973579, 3.607785, 15.58047], [0.780645, 7.808341, 16.847498], [2.477343, 5.728437, 16.383776], [0.760331, 3.670072, 17.855508], [2.379896, 8.471353, 18.965648], [0.771849, 6.416387, 19.594442], [2.36851, 4.281017, 20.254571], [0.768205, 5.916863, 0.487468], [2.359643, 3.824316, 1.214745], [0.770216, 1.679447, 1.761737], [2.351405, 6.617682, 2.546154], [0.77439, 4.531591, 3.485499], [2.369104, 2.174845, 3.785114], [8.737037, 6.806753, 5.04854], [2.368812, 8.469768, 14.779038], [0.791349, 6.340915, 14.140042], [2.404284, 4.248119, 13.422056], [0.794124, 9.187693, 12.689696], [2.382925, 7.053707, 12.029104], [0.792554, 4.928681, 11.323438], [2.380581, 2.809239, 10.605751], [0.793463, 7.750559, 9.9384], [2.378762, 5.618239, 9.214477], [0.792167, 3.50706, 8.498976], [2.378968, 1.350213, 7.858319], [0.797146, 6.297707, 7.134656], [2.376797, 4.209964, 6.295493], [0.792002, 2.04153, 5.828156], [7.156388, 3.607785, 15.58047], [3.930544, 8.145155, 16.841332], [5.52759, 5.732211, 17.236584], [4.022828, 3.607801, 18.16408], [5.523416, 8.498014, 18.932057], [3.916941, 6.380847, 19.44269], [5.521405, 4.291306, 20.215644], [3.944774, 5.904411, 0.480635], [5.525049, 3.817678, 1.167528], [3.939092, 1.696216, 1.716898], [5.513531, 6.621225, 2.53118], [3.945088, 4.527352, 3.486462], [5.533845, 2.185506, 3.784514], [2.39293, 6.806753, 5.04854], [5.545202, 8.47728, 14.784331], [3.976556, 6.330853, 14.211361], [5.550346, 4.242047, 13.455849], [3.964083, 9.193307, 12.716451], [5.545367, 7.054688, 12.03126], [3.970766, 4.930147, 11.331119], [5.546663, 2.809655, 10.60895], [3.964881, 7.751694, 9.945988], [5.545754, 5.616565, 9.215171], [3.961522, 3.506969, 8.498997], [5.547324, 1.349824, 7.858768], [3.96676, 6.299075, 7.130382], [5.544549, 4.212441, 6.296447], [3.9639, 2.04026, 5.825556], [0.811783, 3.58821, 15.321677], [7.137146, 8.145155, 16.841332], [8.577838, 5.728437, 16.383776], [7.004235, 3.607801, 18.16408], [8.666937, 8.471353, 18.965648], [7.133157, 6.380847, 19.44269], [8.6743, 4.281017, 20.254571], [7.098037, 5.904411, 0.480635], [8.690456, 3.824316, 1.214745], [7.10774, 1.696216, 1.716898], [8.675658, 6.617682, 2.546154], [7.110093, 4.527352, 3.486462], [8.698586, 2.174845, 3.785114], [5.564983, 6.806953, 5.038732], [8.721592, 8.469768, 14.779038], [7.112543, 6.330853, 14.211361], [8.696409, 4.248119, 13.422056], [7.130565, 9.193307, 12.716451], [8.70781, 7.053707, 12.029104], [7.120743, 4.930147, 11.331119], [8.712745, 2.809239, 10.605751], [7.128446, 7.751694, 9.945988], [8.712746, 5.618239, 9.214477], [7.129212, 3.506969, 8.498997], [8.715681, 1.350213, 7.858319], [7.133933, 6.299075, 7.130382], [8.712301, 4.209964, 6.295493], [7.126505, 2.04026, 5.825556]]}, "relaxed_by_dft_angstrom": {"symbols": ["W", "W", "W", "La", "W", "W", "W", "W", "W", "W", "W", "W", "W", "W", "W", "W", "W", "W", "W", "W", "W", "W", "W", "W", "W", "W", "W", "W", "W", "W", "W", "W", "W", "W", "W", "W", "W", "W", "W", "W", "W", "W", "W", "W", "W", "W", "W", "W", "W", "W", "W", "W", "W", "W", "W", "W", "W", "W", "W", "W", "W", "W", "W", "W", "W", "W", "W", "W", "W", "W", "W", "W", "W", "W", "W", "W", "W", "W", "W", "W", "W", "W", "W", "W"], "cell": [[9.5064, 0.0, 0.0], [0.0, 7.085652, 0.0], [0.0, 3.306638, 20.520443]], "positions": [[3.960726, 3.615112, 15.557915], [0.78374, 7.687869, 16.887771], [2.506755, 5.71552, 16.342932], [0.720898, 3.556506, 17.809989], [2.356318, 8.421924, 18.968253], [0.737952, 6.353181, 19.568749], [2.337015, 4.256539, 20.23433], [0.724342, 5.887506, 0.482863], [2.316516, 3.789318, 1.215962], [0.729971, 1.642322, 1.757747], [2.265406, 6.58834, 2.544232], [0.750003, 4.493588, 3.482062], [2.356002, 2.160384, 3.786711], [8.819848, 6.808188, 5.033949], [2.365059, 8.529423, 14.804945], [0.79992, 6.393742, 14.145265], [2.409009, 4.283482, 13.406559], [0.806371, 9.213972, 12.691038], [2.39693, 7.082319, 12.040596], [0.813087, 4.958414, 11.315579], [2.400571, 2.833233, 10.607172], [0.816766, 7.775081, 9.93687], [2.403263, 5.643331, 9.211942], [0.816187, 3.530381, 8.495706], [2.408507, 1.371689, 7.859369], [0.8441, 6.32132, 7.131354], [2.398622, 4.226213, 6.291639], [0.816226, 2.058773, 5.826535], [7.167476, 3.622481, 15.540322], [3.928913, 8.107656, 16.865633], [5.508894, 5.690751, 17.258907], [3.999677, 3.568053, 18.174287], [5.49633, 8.479254, 18.943791], [3.895783, 6.356938, 19.467583], [5.484927, 4.262259, 20.227078], [3.898661, 5.875475, 0.492607], [5.486787, 3.796921, 1.179815], [3.896064, 1.659652, 1.721323], [5.430624, 6.591469, 2.542675], [3.918421, 4.491188, 3.490081], [5.520759, 2.177303, 3.790072], [2.498145, 6.80379, 5.036292], [5.549005, 8.53977, 14.801866], [3.9782, 6.385553, 14.225971], [5.557883, 4.28736, 13.45279], [3.974441, 9.215081, 12.722111], [5.561765, 7.087141, 12.040655], [3.990173, 4.960072, 11.332333], [5.566942, 2.836423, 10.611828], [3.987957, 7.777324, 9.948092], [5.568908, 5.640563, 9.208472], [3.986731, 3.529576, 8.493385], [5.578145, 1.37188, 7.860805], [4.013679, 6.322955, 7.137742], [5.564237, 4.23111, 6.292034], [3.988565, 2.053361, 5.821874], [0.805759, 3.607863, 15.284987], [7.121672, 8.099822, 16.864858], [8.559358, 5.73269, 16.353785], [6.959268, 3.561521, 18.147815], [8.639616, 8.413342, 18.969985], [7.095793, 6.349033, 19.463768], [8.630917, 4.252671, 20.231821], [7.054542, 5.875379, 0.487914], [8.654254, 3.787984, 1.216545], [7.068176, 1.656696, 1.720803], [8.598665, 6.589409, 2.541214], [7.088987, 4.494482, 3.483329], [8.687824, 2.165437, 3.787471], [5.676804, 6.804236, 5.025789], [8.736245, 8.52952, 14.808987], [7.126134, 6.387083, 14.222849], [8.708601, 4.286449, 13.404966], [7.144778, 9.215819, 12.722814], [8.728374, 7.08352, 12.040246], [7.138952, 4.960815, 11.332238], [8.73383, 2.834291, 10.607714], [7.151098, 7.778015, 9.948985], [8.734471, 5.644215, 9.211716], [7.152216, 3.530938, 8.494627], [8.746221, 1.373379, 7.860455], [7.181084, 6.326451, 7.143115], [8.731205, 4.23034, 6.293693], [7.152318, 2.061065, 5.823676]]}}], "run_times": ["r²SCAN equation of state in the DFT code (1 atoms): 12 s on 16 vCPUs (Intel Xeon).", "vibrations with the learned potential PET-OMat (128 atoms): 84 s on 16 vCPUs (AMD EPYC).", "search for sites, and vibrations, with the learned potential PET-OMat, 4 runs (84 to 128 atoms): 125 to 171 s each on 16 vCPUs (AMD EPYC).", "r²SCAN relaxation, 8 runs (84 to 128 atoms): 60 to 1,152 s each on 16 vCPUs (AMD EPYC, Intel Xeon).", "search for the boundary's structure with the learned potential PET-OMat, 3 runs (84 to 108 atoms): 39 to 58 s each on 16 vCPUs (AMD EPYC, Intel Xeon).", "r²SCAN relaxation, 3 runs (96 atoms): 114 to 348 s each on 60 vCPUs (AMD EPYC)."]}